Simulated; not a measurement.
{"material": "Ni₄B₃ on AlGaAs₂(110)", "family": "metallic compounds on III–V and II–VI semiconductors", "design": {"semiconductor": "AlGaAs2", "face": "(110)", "contact": "Ni4B3"}, "name": "Ni₄B₃ on AlGaAs₂(110)", "semiconductor": "AlGaAs2", "semiconductor_face": "(110)", "contact": "Ni4B3", "contact_structure": "relaxed from COD 1510942", "contact_space_group": "C2/c", "spin": "none, so any magnetic order is left out", "terminating_element": null, "segregated_element": null, "method": "Periodic cells of alternating semiconductor and contact, each with two interfaces and its own orientation of the contact, which takes the strain. The learned potential PET-MAD chose each cell's endings and arrangement. Our DFT code then relaxed all but the semiconductor's middle in r²SCAN (PAW, 480 eV). A barrier joins r²SCAN's Fermi level to the bulk's HSE06 band edges through the electrostatic potential in that middle, with spin–orbit coupling in the valence edge. It and the interface energy are means of the cell's two interfaces. The interface energy is against the bulk semiconductor and the strained contact, whose strain energy is the learned potential's, at the chemical potentials given, which are in the middle of any range that is left free, and against the pure element for any added atoms. That with no reservoir has each cell at the potentials that favour it least, of those that the two crystals allow with the difference between the two mixed elements held as given. A relaxation has settled once its forces are under 0.12 eV/Å and the next step promises under 0.03 eV, or once they are under 0.35 eV/Å and two steps have gained under 0.03 eV.", "check_against_measurements": {"summary": "This method failed its comparison with measurements on such contacts. Against 47 published barriers of cleanly laid contacts on III–V crystals, nearly all pure metals and two on an antimony-covered face, it was 0.30 eV off (root mean square), and 0.19 eV too low on average. The difference between two contacts on one crystal was 0.22 eV off, which is worse than the 0.17 eV of predicting none, though the difference between two semiconductors under one metal did beat that. These compounds, the ordered alloys and interface energies are unchecked. So these values are this method's, and aren't known to be a real contact's.", "properties": {}}, "notes": ["arsenic's chemical potential is against its layers as r²SCAN relaxed them, which lie much further apart than in grey arsenic", "every interface is clean and at 0 K; the search lets the outer 3 to 4 Å of each crystal mix, which for a reactive metal can take up most or all of the contact, as that may be only 11 Å thick", "the search is short and can miss the lowest arrangement, and the barriers have no image lowering or band bending", "the k-mesh is shifted to leave out the zone's centre, so states at a band's very edge aren't sampled; a negative barrier means that the Fermi level lies in the band, and its size is rough", "VASP supplied the band edges' small steps from the k-mesh to the true extrema, and the spin–orbit shift", "the two mixed elements' chemical potentials differ as the energies of formation of AlAs and GaAs do, or as nearly as the contact allows", "AlGaAs₂ is an ordered crystal, which stands for the alloy with equal parts", "a parent compound's calculated gap is 0.2 to 0.4 eV too narrow, so this crystal's is probably narrower than the real alloy's"], "electron_barrier_eV": 0.8, "hole_barrier_eV": 0.94, "hse06_band_gap_eV": 1.74, "interface_energy_J_per_m2": 1.22, "interface_energy_with_no_reservoir_J_per_m2": 1.47, "values_are": "means over the cells", "cells_without_a_result": 0, "barrier_standard_error_eV": 0.07, "barrier_standard_error_is": "from the 0.14 eV by which such a contact's cells usually scatter", "chemical_potentials_against_the_elements_eV": {"Al": -0.79, "Ga": -0.45, "As": -0.45, "Ni": -0.24, "B": -0.33}, "cells": [{"contact_face": "(001)", "contact_strains_percent": [4.0, -4.6], "area_angstrom2": 91.0, "formula": "Al28As52B74Ga24Ni108", "electron_barrier_eV": 0.82, "hole_barrier_eV": 0.92, "interface_energy_J_per_m2": 1.1, "rough_electron_barriers_at_the_semiconductors_upper_and_lower_faces_from_the_field_in_its_middle_eV": [0.88, 0.76], "k_mesh": [4, 2, 1], "largest_force_eV_per_angstrom": 0.054, "relaxation_settled": true, "thickest_mixed_layer_angstrom": 0.0, "contact_atoms": 182, "contact_atoms_over_3.6_angstrom_from_the_semiconductors": 125, "structure_from_the_learned_potential": {"lattice_angstrom": [[8.029, 0.0, 0.0], [0.0, 11.333, 0.0], [0.751, 0.37, 42.615]], "species": ["B", "B", "B", "B", "B", "B", "Ni", "Ni", "Ni", "Ni", "Ni", "Ni", "Ni", "Ni", "Ni", "Ni", "Ni", "Ni", "B", "B", "B", "B", "B", "B", "B", "Ni", "B", "Ni", "Ni", "Ni", "Ni", "B", "B", "Ni", "Ni", "Ni", "Ni", "Ni", "Ni", "Ni", "Al", "Al", "As", "As", "Al", "Al", "As", "As", "As", "As", "As", "As", "Ga", "Ga", "Ga", "Ga", "Al", "Al", "Al", "Al", "As", "As", "As", "As", "Ga", "As", "Ga", "As", "Ga", "As", "Ga", "As", "Al", "Al", "Al", "Al", "As", "As", "As", "As", "Ga", "As", "Ga", "As", "Ga", "As", "Ga", "As", "Al", "Al", "Al", "Al", "As", "As", "As", "As", "Ga", "As", "Ga", "As", "Ga", "As", "Ga", "As", "Al", "Al", "Al", "Al", "As", "As", "As", "As", "Ga", "As", "Ga", "As", "Ga", "As", "Ga", "As", "As", "As", "As", "As", "Al", "Al", "Al", "Al", "Ga", "Ga", "Ga", "Ga", "As", "As", "As", "As", "As", "As", "Al", "Al", "Al", "As", "As", "Al", "Ni", "Ni", "Ni", "Ni", "Ni", "Ni", "B", "B", "B", "Ni", "Ni", "Ni", "Ni", "B", "Ni", "Ni", "B", "B", "B", "B", "B", "B", "Ni", "Ni", "Ni", "Ni", "Ni", "Ni", "Ni", "Ni", "Ni", "Ni", "Ni", "Ni", "B", "B", "B", "B", "B", "B", "Ni", "Ni", "Ni", "Ni", "Ni", "Ni", "B", "B", "B", "B", "B", "B", "Ni", "Ni", "Ni", "Ni", "Ni", "Ni", "B", "B", "B", "B", "B", "B", "Ni", "Ni", "Ni", "Ni", "Ni", "Ni", "Ni", "Ni", "Ni", "Ni", "Ni", "Ni", "B", "B", "B", "B", "B", "B", "Ni", "Ni", "Ni", "Ni", "Ni", "Ni", "B", "B", "B", "B", "B", "B", "Ni", "Ni", "Ni", "Ni", "Ni", "Ni", "B", "B", "B", "B", "B", "B", "Ni", "Ni", "Ni", "Ni", "Ni", "Ni", "Ni", "Ni", "Ni", "Ni", "Ni", "Ni", "B", "B", "B", "B", "B", "B", "Ni", "Ni", "Ni", "Ni", "Ni", "Ni", "B", "B", "B", "B", "B", "B", "Ni", "Ni", "Ni", "Ni", "Ni", "Ni"], "cartesian_positions_angstrom": [[3.121, 7.899, -16.141], [1.803, 4.108, -16.078], [7.145, 7.931, -16.064], [4.475, 0.338, -16.037], [0.432, 11.624, -16.006], [5.817, 4.073, -15.976], [6.011, 6.071, -15.886], [2.019, 6.07, -15.89], [0.657, 2.297, -15.833], [4.698, 2.311, -15.804], [3.306, 9.863, -15.771], [7.351, 9.886, -15.714], [2.494, 0.795, -15.505], [1.172, 8.341, -15.559], [7.874, 4.582, -15.472], [3.9, 4.578, -15.451], [6.538, 0.8, -15.411], [5.205, 8.349, -15.434], [4.042, 6.577, -15.293], [2.776, 2.824, -15.256], [0.007, 6.603, -15.254], [5.413, 10.378, -15.182], [1.347, 10.304, -15.139], [6.746, 2.777, -15.109], [1.736, 2.114, -14.017], [3.158, 7.902, -14.048], [4.304, 9.574, -13.99], [4.374, 0.328, -13.935], [7.243, 7.946, -13.953], [0.562, 0.391, -13.901], [1.934, 4.184, -13.926], [3.065, 5.888, -13.844], [7.065, 5.927, -13.822], [5.97, 4.136, -13.794], [1.084, 6.372, -13.625], [5.08, 6.366, -13.613], [7.954, 2.732, -13.524], [3.744, 2.634, -13.484], [2.383, 10.137, -13.37], [6.225, 10.208, -13.345], [5.968, 1.691, -12.818], [2.44, 1.028, -12.335], [4.047, 4.612, -12.37], [0.037, 4.665, -12.362], [1.517, 8.158, -12.273], [5.624, 8.137, -12.226], [0.156, 10.197, -12.136], [4.239, 10.229, -11.883], [6.121, 1.503, -10.17], [1.948, 7.129, -10.067], [5.955, 7.108, -10.031], [2.055, 1.393, -9.975], [3.942, 5.681, -10.055], [7.972, 5.701, -10.033], [0.023, 11.34, -9.928], [4.152, 11.499, -9.704], [6.045, 2.826, -8.082], [1.986, 8.488, -8.023], [6.024, 8.481, -8.004], [2.017, 2.877, -8.017], [4.026, 4.243, -8.064], [8.024, 4.253, -8.057], [8.017, 9.878, -7.997], [4.024, 9.853, -7.957], [8.029, 0.0, -6.022], [6.022, 7.089, -6.022], [8.029, 5.667, -6.022], [6.022, 1.422, -6.022], [4.015, 0.0, -6.022], [2.007, 7.089, -6.022], [4.015, 5.667, -6.022], [2.007, 1.422, -6.022], [6.022, 8.5, -4.015], [6.022, 2.833, -4.015], [2.007, 8.5, -4.015], [2.007, 2.833, -4.015], [8.029, 9.911, -4.015], [8.029, 4.245, -4.015], [4.015, 9.911, -4.015], [4.015, 4.245, -4.015], [8.029, 0.0, -2.007], [6.022, 7.089, -2.007], [8.029, 5.667, -2.007], [6.022, 1.422, -2.007], [4.015, 0.0, -2.007], [2.007, 7.089, -2.007], [4.015, 5.667, -2.007], [2.007, 1.422, -2.007], [6.022, 8.5, 0.0], [6.022, 2.833, 0.0], [2.007, 8.5, 0.0], [2.007, 2.833, 0.0], [8.029, 9.911, 0.0], [8.029, 4.245, 0.0], [4.015, 9.911, 0.0], [4.015, 4.245, 0.0], [8.029, 0.0, 2.007], [6.022, 7.089, 2.007], [8.029, 5.667, 2.007], [6.022, 1.422, 2.007], [4.015, 0.0, 2.007], [2.007, 7.089, 2.007], [4.015, 5.667, 2.007], [2.007, 1.422, 2.007], [6.022, 8.5, 4.015], [6.022, 2.833, 4.015], [2.007, 8.5, 4.015], [2.007, 2.833, 4.015], [8.029, 9.911, 4.015], [8.029, 4.245, 4.015], [4.015, 9.911, 4.015], [4.015, 4.245, 4.015], [8.029, 0.0, 6.022], [6.022, 7.089, 6.022], [8.029, 5.667, 6.022], [6.022, 1.422, 6.022], [4.015, 0.0, 6.022], [2.007, 7.089, 6.022], [4.015, 5.667, 6.022], [2.007, 1.422, 6.022], [4.007, 4.212, 7.986], [0.005, 4.238, 8.014], [3.991, 9.888, 8.051], [0.007, 9.892, 8.053], [6.019, 8.527, 7.999], [1.996, 2.828, 8.007], [6.034, 2.835, 8.015], [1.997, 8.447, 8.114], [3.925, 5.769, 9.838], [8.027, 5.675, 9.984], [4.037, 11.39, 9.981], [0.022, 11.368, 10.006], [6.003, 7.081, 9.975], [2.012, 1.443, 10.016], [6.036, 1.456, 10.033], [1.973, 7.142, 10.266], [3.831, 4.294, 11.933], [7.971, 4.311, 12.066], [1.681, 2.585, 12.18], [5.736, 2.642, 12.194], [5.957, 8.009, 12.213], [4.278, 10.396, 12.303], [0.318, 10.343, 12.317], [2.371, 7.401, 12.954], [6.302, 10.047, 13.345], [2.264, 9.924, 13.409], [4.747, 6.163, 13.441], [3.585, 2.407, 13.502], [7.62, 2.396, 13.526], [0.541, 6.042, 13.537], [6.68, 6.673, 13.698], [7.446, 0.391, 13.792], [3.416, 0.368, 13.815], [0.024, 8.368, 13.828], [1.42, 0.866, 13.906], [4.231, 8.537, 13.898], [5.404, 0.874, 13.902], [4.703, 4.163, 13.965], [2.703, 4.759, 13.993], [6.643, 4.659, 14.036], [1.161, 7.15, 15.082], [5.198, 7.178, 15.096], [2.431, 10.929, 15.171], [6.451, 10.952, 15.163], [7.784, 3.415, 15.224], [3.678, 3.402, 15.232], [5.671, 2.885, 15.407], [0.382, 10.451, 15.415], [1.661, 2.87, 15.471], [4.401, 10.484, 15.473], [3.103, 6.722, 15.492], [7.137, 6.711, 15.608], [6.285, 8.957, 15.73], [3.566, 1.381, 15.775], [7.587, 1.38, 15.767], [2.262, 8.944, 15.751], [4.912, 5.154, 15.818], [0.888, 5.122, 15.839], [0.222, 8.492, 15.961], [4.235, 8.48, 15.97], [1.49, 0.907, 16.047], [5.508, 0.921, 16.037], [2.797, 4.705, 16.067], [6.849, 4.669, 16.113], [7.849, 3.377, 17.274], [1.2, 7.204, 17.188], [2.502, 10.972, 17.226], [3.824, 3.408, 17.255], [5.217, 7.199, 17.204], [6.525, 10.978, 17.218], [5.844, 4.112, 17.551], [7.222, 7.888, 17.49], [0.491, 0.35, 17.517], [1.826, 4.113, 17.539], [3.204, 7.875, 17.451], [4.509, 0.335, 17.506], [5.829, 1.984, 17.777], [7.208, 5.747, 17.83], [0.481, 9.54, 17.753], [1.825, 1.978, 17.805], [3.189, 5.761, 17.794], [4.496, 9.53, 17.764], [0.956, 3.364, 18.986], [2.292, 7.147, 18.931], [3.625, 10.916, 18.947], [4.965, 3.359, 18.978], [6.303, 7.142, 18.953], [7.639, 10.919, 18.949], [7.848, 1.574, 19.26], [1.186, 5.356, 19.276], [2.497, 9.128, 19.227], [3.84, 1.571, 19.255], [5.189, 5.351, 19.264], [6.516, 9.129, 19.227], [7.031, 3.836, 19.59], [0.331, 7.613, 19.514], [1.671, 11.388, 19.547], [3.018, 3.833, 19.58], [4.349, 7.612, 19.521], [5.69, 11.388, 19.541], [5.904, 2.04, 19.857], [7.245, 5.829, 19.865], [0.545, 9.6, 19.83], [1.888, 2.038, 19.862], [3.233, 5.828, 19.844], [4.564, 9.598, 19.829], [1.015, 3.421, 21.039], [2.343, 7.213, 20.993], [3.69, 10.986, 21.005], [5.027, 3.418, 21.036], [6.36, 7.215, 21.012], [7.703, 10.99, 21.016], [1.01, 1.29, 21.315], [2.342, 5.082, 21.301], [3.686, 8.855, 21.279], [5.032, 1.284, 21.305], [6.361, 5.075, 21.31], [7.7, 8.857, 21.289], [7.026, 2.008, 21.597], [0.329, 5.779, 21.585], [1.671, 9.573, 21.561], [3.013, 1.996, 21.584], [4.347, 5.772, 21.571], [5.693, 9.573, 21.562], [1.342, 4.49, 22.758], [2.678, 8.276, 22.719], [4.028, 0.713, 22.751], [5.367, 4.491, 22.762], [6.698, 8.284, 22.744], [8.036, 0.718, 22.768], [7.313, 4.036, 23.078], [0.615, 7.82, 23.018], [1.955, 11.59, 23.056], [3.292, 4.027, 23.036], [4.629, 7.814, 22.996], [5.973, 11.593, 23.056], [1.14, 2.495, 23.363], [2.468, 6.269, 23.312], [3.814, 10.056, 23.321], [5.159, 2.504, 23.369], [6.492, 6.287, 23.34], [7.832, 10.063, 23.348], [7.104, 2.037, 23.667], [0.407, 5.82, 23.635], [1.746, 9.602, 23.623], [3.089, 2.025, 23.64], [4.425, 5.808, 23.619], [5.763, 9.604, 23.629], [1.417, 4.532, 24.816], [2.757, 8.302, 24.757], [4.109, 0.739, 24.816], [5.46, 4.545, 24.835], [6.777, 8.329, 24.816], [8.121, 0.752, 24.841], [7.447, 5.209, 25.103], [0.749, 9.023, 25.084], [2.096, 1.42, 25.111], [3.422, 5.226, 25.049], [4.749, 9.033, 25.049], [6.104, 1.453, 25.118], [7.439, 3.101, 25.407], [0.733, 6.9, 25.335], [2.075, 10.649, 25.384], [3.425, 3.111, 25.341], [4.763, 6.903, 25.305], [6.093, 10.66, 25.388]]}, "structure_relaxed_in_r2scan": {"lattice_angstrom": [[8.029, 0.0, 0.0], [0.0, 11.333, 0.0], [0.741, 0.365, 42.611]], "species": ["B", "B", "B", "B", "B", "B", "Ni", "Ni", "Ni", "Ni", "Ni", "Ni", "Ni", "Ni", "Ni", "Ni", "Ni", "Ni", "B", "B", "B", "B", "B", "B", "B", "Ni", "B", "Ni", "Ni", "Ni", "Ni", "B", "B", "Ni", "Ni", "Ni", "Ni", "Ni", "Ni", "Ni", "Al", "Al", "As", "As", "Al", "Al", "As", "As", "As", "As", "As", "As", "Ga", "Ga", "Ga", "Ga", "Al", "Al", "Al", "Al", "As", "As", "As", "As", "Ga", "As", "Ga", "As", "Ga", "As", "Ga", "As", "Al", "Al", "Al", "Al", "As", "As", "As", "As", "Ga", "As", "Ga", "As", "Ga", "As", "Ga", "As", "Al", "Al", "Al", "Al", "As", "As", "As", "As", "Ga", "As", "Ga", "As", "Ga", "As", "Ga", "As", "Al", "Al", "Al", "Al", "As", "As", "As", "As", "Ga", "As", "Ga", "As", "Ga", "As", "Ga", "As", "As", "As", "As", "As", "Al", "Al", "Al", "Al", "Ga", "Ga", "Ga", "Ga", "As", "As", "As", "As", "As", "As", "Al", "Al", "Al", "As", "As", "Al", "Ni", "Ni", "Ni", "Ni", "Ni", "Ni", "B", "B", "B", "Ni", "Ni", "Ni", "Ni", "B", "Ni", "Ni", "B", "B", "B", "B", "B", "B", "Ni", "Ni", "Ni", "Ni", "Ni", "Ni", "Ni", "Ni", "Ni", "Ni", "Ni", "Ni", "B", "B", "B", "B", "B", "B", "Ni", "Ni", "Ni", "Ni", "Ni", "Ni", "B", "B", "B", "B", "B", "B", "Ni", "Ni", "Ni", "Ni", "Ni", "Ni", "B", "B", "B", "B", "B", "B", "Ni", "Ni", "Ni", "Ni", "Ni", "Ni", "Ni", "Ni", "Ni", "Ni", "Ni", "Ni", "B", "B", "B", "B", "B", "B", "Ni", "Ni", "Ni", "Ni", "Ni", "Ni", "B", "B", "B", "B", "B", "B", "Ni", "Ni", "Ni", "Ni", "Ni", "Ni", "B", "B", "B", "B", "B", "B", "Ni", "Ni", "Ni", "Ni", "Ni", "Ni", "Ni", "Ni", "Ni", "Ni", "Ni", "Ni", "B", "B", "B", "B", "B", "B", "Ni", "Ni", "Ni", "Ni", "Ni", "Ni", "B", "B", "B", "B", "B", "B", "Ni", "Ni", "Ni", "Ni", "Ni", "Ni"], "cartesian_positions_angstrom": [[3.131, 7.904, -16.131], [1.808, 4.102, -16.061], [7.148, 7.935, -16.055], [4.479, 0.336, -16.04], [0.448, 11.63, -16.013], [5.831, 4.07, -15.967], [6.032, 6.072, -15.878], [2.047, 6.069, -15.878], [0.667, 2.303, -15.84], [4.714, 2.307, -15.785], [3.319, 9.867, -15.76], [7.375, 9.89, -15.709], [2.498, 0.801, -15.528], [1.176, 8.338, -15.539], [7.89, 4.582, -15.449], [3.912, 4.575, -15.429], [6.543, 0.806, -15.458], [5.204, 8.349, -15.435], [4.065, 6.581, -15.279], [2.795, 2.815, -15.237], [0.03, 6.604, -15.251], [5.428, 10.385, -15.186], [1.36, 10.316, -15.137], [6.751, 2.767, -15.092], [1.739, 2.097, -14.035], [3.161, 7.897, -14.037], [4.308, 9.578, -14.001], [4.363, 0.322, -13.948], [7.218, 7.935, -13.97], [0.552, 0.389, -13.898], [1.944, 4.181, -13.886], [3.074, 5.89, -13.849], [7.073, 5.911, -13.853], [5.961, 4.118, -13.76], [1.091, 6.373, -13.613], [5.092, 6.358, -13.595], [7.964, 2.744, -13.526], [3.756, 2.637, -13.467], [2.377, 10.12, -13.38], [6.239, 10.208, -13.351], [5.994, 1.656, -12.854], [2.44, 1.011, -12.344], [4.021, 4.614, -12.364], [0.01, 4.672, -12.366], [1.523, 8.163, -12.249], [5.594, 8.174, -12.234], [0.159, 10.178, -12.122], [4.241, 10.273, -11.884], [6.123, 1.516, -10.173], [1.947, 7.117, -10.057], [5.944, 7.11, -10.04], [2.046, 1.395, -9.971], [3.94, 5.667, -10.067], [7.962, 5.698, -10.05], [0.02, 11.338, -9.933], [4.151, 11.516, -9.691], [6.044, 2.827, -8.086], [1.98, 8.49, -8.033], [6.023, 8.479, -8.017], [2.017, 2.88, -8.027], [4.031, 4.251, -8.052], [8.023, 4.263, -8.05], [8.012, 9.884, -7.99], [4.021, 9.856, -7.956], [8.029, 0.0, -6.022], [6.022, 7.089, -6.022], [8.029, 5.667, -6.022], [6.022, 1.422, -6.022], [4.015, 0.0, -6.022], [2.007, 7.089, -6.022], [4.015, 5.667, -6.022], [2.007, 1.422, -6.022], [6.022, 8.5, -4.015], [6.022, 2.833, -4.015], [2.007, 8.5, -4.015], [2.007, 2.833, -4.015], [8.029, 9.911, -4.015], [8.029, 4.245, -4.015], [4.015, 9.911, -4.015], [4.015, 4.245, -4.015], [8.029, 0.0, -2.007], [6.022, 7.089, -2.007], [8.029, 5.667, -2.007], [6.022, 1.422, -2.007], [4.015, 0.0, -2.007], [2.007, 7.089, -2.007], [4.015, 5.667, -2.007], [2.007, 1.422, -2.007], [6.022, 8.5, 0.0], [6.022, 2.833, 0.0], [2.007, 8.5, 0.0], [2.007, 2.833, 0.0], [8.029, 9.911, 0.0], [8.029, 4.245, 0.0], [4.015, 9.911, 0.0], [4.015, 4.245, 0.0], [8.029, 0.0, 2.007], [6.022, 7.089, 2.007], [8.029, 5.667, 2.007], [6.022, 1.422, 2.007], [4.015, 0.0, 2.007], [2.007, 7.089, 2.007], [4.015, 5.667, 2.007], [2.007, 1.422, 2.007], [6.022, 8.5, 4.015], [6.022, 2.833, 4.015], [2.007, 8.5, 4.015], [2.007, 2.833, 4.015], [8.029, 9.911, 4.015], [8.029, 4.245, 4.015], [4.015, 9.911, 4.015], [4.015, 4.245, 4.015], [8.029, 0.0, 6.022], [6.022, 7.089, 6.022], [8.029, 5.667, 6.022], [6.022, 1.422, 6.022], [4.015, 0.0, 6.022], [2.007, 7.089, 6.022], [4.015, 5.667, 6.022], [2.007, 1.422, 6.022], [4.008, 4.22, 7.983], [0.003, 4.25, 8.004], [3.986, 9.902, 8.04], [0.002, 9.902, 8.043], [6.011, 8.531, 8.011], [1.994, 2.834, 8.017], [6.034, 2.838, 8.031], [1.995, 8.452, 8.119], [3.91, 5.769, 9.851], [8.015, 5.69, 9.983], [4.031, 11.39, 9.99], [0.01, 11.369, 10.013], [5.982, 7.086, 9.977], [2.001, 1.441, 10.013], [6.025, 1.463, 10.046], [1.96, 7.161, 10.254], [3.769, 4.272, 11.908], [7.932, 4.291, 12.023], [1.687, 2.62, 12.16], [5.738, 2.703, 12.194], [5.938, 7.993, 12.227], [4.308, 10.431, 12.31], [0.328, 10.386, 12.324], [2.38, 7.412, 12.955], [6.321, 10.033, 13.34], [2.276, 9.922, 13.38], [4.781, 6.166, 13.459], [3.587, 2.405, 13.512], [7.628, 2.385, 13.539], [0.587, 6.005, 13.544], [6.738, 6.652, 13.664], [7.453, 0.378, 13.82], [3.421, 0.365, 13.81], [0.037, 8.36, 13.826], [1.42, 0.853, 13.872], [4.248, 8.552, 13.911], [5.414, 0.861, 13.882], [4.735, 4.17, 13.955], [2.766, 4.785, 14.018], [6.677, 4.654, 14.055], [1.169, 7.134, 15.076], [5.205, 7.179, 15.094], [2.444, 10.913, 15.15], [6.457, 10.93, 15.162], [7.785, 3.399, 15.229], [3.699, 3.394, 15.23], [5.673, 2.871, 15.416], [0.4, 10.462, 15.427], [1.669, 2.867, 15.447], [4.417, 10.487, 15.486], [3.114, 6.728, 15.511], [7.155, 6.705, 15.592], [6.294, 8.941, 15.742], [3.572, 1.367, 15.766], [7.592, 1.368, 15.774], [2.268, 8.931, 15.727], [4.908, 5.147, 15.823], [0.88, 5.094, 15.851], [0.233, 8.482, 15.954], [4.243, 8.476, 15.974], [1.5, 0.901, 16.024], [5.519, 0.912, 16.028], [2.805, 4.704, 16.069], [6.849, 4.673, 16.116], [7.851, 3.348, 17.268], [1.225, 7.195, 17.183], [2.506, 10.952, 17.216], [3.821, 3.369, 17.246], [5.244, 7.188, 17.198], [6.528, 10.958, 17.22], [5.855, 4.1, 17.547], [7.25, 7.87, 17.494], [0.504, 0.324, 17.51], [1.837, 4.099, 17.529], [3.226, 7.856, 17.46], [4.516, 0.308, 17.501], [5.824, 1.962, 17.779], [7.22, 5.738, 17.833], [0.485, 9.534, 17.752], [1.819, 1.958, 17.794], [3.206, 5.744, 17.808], [4.499, 9.525, 17.766], [0.95, 3.369, 18.98], [2.285, 7.144, 18.935], [3.604, 10.92, 18.948], [4.958, 3.365, 18.969], [6.295, 7.142, 18.955], [7.625, 10.923, 18.952], [7.856, 1.583, 19.271], [1.192, 5.361, 19.292], [2.504, 9.134, 19.243], [3.844, 1.578, 19.264], [5.197, 5.357, 19.284], [6.523, 9.135, 19.242], [7.017, 3.838, 19.573], [0.32, 7.614, 19.493], [1.652, 11.388, 19.532], [3.002, 3.834, 19.559], [4.334, 7.612, 19.503], [5.669, 11.389, 19.529], [5.907, 2.044, 19.852], [7.252, 5.833, 19.865], [0.548, 9.601, 19.823], [1.895, 2.042, 19.854], [3.239, 5.833, 19.848], [4.566, 9.601, 19.826], [1.0, 3.437, 21.033], [2.328, 7.222, 20.994], [3.673, 11.004, 20.997], [5.011, 3.435, 21.028], [6.346, 7.23, 21.004], [7.683, 11.003, 21.008], [0.984, 1.316, 21.302], [2.322, 5.102, 21.301], [3.66, 8.878, 21.271], [5.009, 1.31, 21.301], [6.34, 5.1, 21.308], [7.676, 8.88, 21.282], [7.008, 2.03, 21.601], [0.314, 5.799, 21.592], [1.652, 9.587, 21.559], [2.998, 2.016, 21.589], [4.332, 5.795, 21.58], [5.673, 9.587, 21.564], [1.333, 4.487, 22.761], [2.669, 8.273, 22.72], [4.017, 0.707, 22.748], [5.359, 4.484, 22.763], [6.69, 8.28, 22.742], [8.026, 0.716, 22.76], [7.312, 4.048, 23.094], [0.615, 7.832, 23.035], [1.95, 11.599, 23.058], [3.291, 4.04, 23.052], [4.628, 7.826, 23.015], [5.972, 11.602, 23.064], [1.129, 2.492, 23.356], [2.458, 6.268, 23.312], [3.801, 10.05, 23.304], [5.147, 2.497, 23.352], [6.477, 6.283, 23.323], [7.821, 10.058, 23.33], [7.1, 2.048, 23.656], [0.402, 5.829, 23.64], [1.746, 9.608, 23.619], [3.086, 2.035, 23.634], [4.421, 5.816, 23.623], [5.763, 9.609, 23.624], [1.425, 4.527, 24.816], [2.767, 8.298, 24.769], [4.113, 0.729, 24.804], [5.459, 4.539, 24.836], [6.792, 8.314, 24.815], [8.119, 0.739, 24.83], [7.458, 5.184, 25.106], [0.766, 9.007, 25.083], [2.108, 1.404, 25.101], [3.439, 5.196, 25.057], [4.766, 9.01, 25.038], [6.116, 1.431, 25.114], [7.437, 3.082, 25.408], [0.757, 6.894, 25.341], [2.079, 10.636, 25.381], [3.443, 3.097, 25.35], [4.78, 6.894, 25.312], [6.093, 10.639, 25.386]]}}, {"contact_face": "(110)", "contact_strains_percent": [0.8, -1.7], "area_angstrom2": 91.0, "formula": "Al29As52B68Ga24Ni96", "electron_barrier_eV": 0.78, "hole_barrier_eV": 0.96, "interface_energy_J_per_m2": 1.44, "k_mesh": [4, 2, 1], "largest_force_eV_per_angstrom": 0.084, "relaxation_settled": true, "thickest_mixed_layer_angstrom": 0.0, "contact_atoms": 164, "contact_atoms_over_3.6_angstrom_from_the_semiconductors": 113, "structure_from_the_learned_potential": {"lattice_angstrom": [[-8.029, 0.0, 0.0], [-4.015, -11.333, 0.0], [3.687, 3.178, 41.474]], "species": ["Ni", "Ni", "Ni", "B", "B", "B", "Ni", "Ni", "Ni", "Ni", "Ni", "Ni", "Ni", "Ni", "Ni", "B", "B", "B", "B", "B", "B", "B", "B", "B", "B", "B", "Ni", "Ni", "Ni", "Ni", "Ni", "Ni", "Ni", "Ni", "Ni", "B", "Ni", "Ni", "Ni", "Al", "Al", "As", "Al", "Al", "As", "Al", "As", "As", "As", "Ga", "As", "As", "As", "Ga", "Ga", "Ga", "Al", "Al", "Al", "Al", "As", "As", "As", "As", "Ga", "As", "Ga", "As", "Ga", "As", "Ga", "As", "Al", "Al", "Al", "Al", "As", "As", "As", "As", "Ga", "As", "Ga", "As", "Ga", "As", "Ga", "As", "Al", "Al", "Al", "Al", "As", "As", "As", "As", "Ga", "As", "Ga", "As", "Ga", "As", "Ga", "As", "Al", "Al", "Al", "Al", "As", "As", "As", "As", "Ga", "As", "Ga", "As", "Ga", "As", "Ga", "As", "As", "As", "As", "As", "Al", "Al", "Al", "Al", "Ga", "Ga", "Ga", "As", "Ga", "As", "As", "As", "As", "Al", "As", "As", "Al", "Al", "As", "Al", "Ni", "Ni", "Ni", "B", "B", "Ni", "B", "Ni", "Ni", "Ni", "Ni", "Ni", "Ni", "Ni", "Ni", "B", "B", "B", "B", "B", "B", "B", "B", "B", "B", "B", "Ni", "Ni", "Ni", "Ni", "Ni", "Ni", "Ni", "Ni", "Ni", "B", "B", "B", "Ni", "Ni", "Ni", "Ni", "Ni", "Ni", "B", "B", "B", "Ni", "Ni", "Ni", "Ni", "Ni", "Ni", "Ni", "Ni", "Ni", "B", "B", "B", "B", "B", "B", "B", "B", "B", "B", "B", "B", "Ni", "Ni", "Ni", "Ni", "Ni", "Ni", "Ni", "Ni", "Ni", "B", "B", "B", "Ni", "Ni", "Ni", "Ni", "Ni", "Ni", "B", "B", "B", "Ni", "Ni", "Ni", "Ni", "Ni", "Ni", "Ni", "Ni", "Ni", "B", "B", "B", "B", "B", "B", "B", "B", "B", "B", "B", "B", "Ni", "Ni", "Ni", "Ni", "Ni", "Ni", "Ni", "Ni", "Ni", "B", "B", "B", "Ni", "Ni", "Ni"], "cartesian_positions_angstrom": [[-4.08, -9.094, -16.461], [-1.431, -1.538, -16.392], [-2.732, -5.333, -16.348], [-10.239, -9.785, -16.246], [-8.874, -6.038, -16.145], [-7.579, -2.264, -16.148], [-4.017, -2.572, -16.136], [-5.357, -6.355, -16.106], [-6.788, -10.037, -16.073], [-6.315, -3.815, -15.855], [-4.992, 0.013, -15.838], [-7.624, -7.608, -15.785], [-7.458, -0.168, -15.768], [-8.828, -3.919, -15.732], [-10.156, -7.718, -15.693], [-3.076, -0.7, -15.577], [-5.761, -8.315, -15.587], [-4.382, -4.518, -15.542], [-7.308, -5.605, -15.313], [-8.68, -9.346, -15.322], [-6.013, -1.819, -15.28], [-4.142, -7.868, -14.85], [-1.464, -0.315, -14.695], [-2.756, -4.137, -14.624], [-4.423, -1.358, -14.523], [-5.682, -5.16, -14.441], [-10.641, -9.706, -14.275], [-5.104, -9.723, -14.25], [-8.145, -1.98, -14.214], [-9.375, -5.73, -14.169], [-2.583, -2.139, -14.115], [-3.848, -5.923, -14.103], [-4.803, -3.313, -13.902], [-7.422, -10.941, -13.813], [-5.972, -7.159, -13.818], [-7.928, 0.083, -13.698], [-7.314, -4.549, -13.588], [-8.288, -8.469, -13.555], [-6.034, -0.843, -13.41], [-10.458, -7.64, -13.119], [-9.396, -3.647, -12.734], [-7.936, -6.468, -12.384], [-6.323, -9.144, -12.328], [-9.323, -10.128, -12.334], [-3.963, -1.417, -12.215], [-6.328, -3.017, -12.072], [-7.963, -1.178, -11.952], [-4.441, -7.135, -11.94], [-2.01, -4.2, -10.286], [-4.069, -5.575, -10.099], [-6.098, -9.914, -10.006], [-9.99, -9.95, -9.997], [-6.061, -4.167, -9.946], [-8.054, -5.62, -10.007], [-8.055, 0.117, -9.878], [-4.005, -0.094, -9.839], [-1.982, -2.925, -8.117], [-10.023, -8.456, -8.022], [-6.005, -8.458, -8.015], [-6.058, -2.807, -7.964], [-3.998, -7.043, -8.079], [-8.021, -7.079, -8.049], [-8.068, -1.434, -8.006], [-3.988, -1.543, -7.942], [-8.029, -5.667, -6.022], [-10.037, -9.911, -6.022], [-4.015, -5.667, -6.022], [-6.022, -9.911, -6.022], [-4.015, 0.0, -6.022], [-6.022, -4.245, -6.022], [0.0, 0.0, -6.022], [-2.007, -4.245, -6.022], [-10.037, -8.5, -4.015], [-6.022, -8.5, -4.015], [-6.022, -2.833, -4.015], [-2.007, -2.833, -4.015], [-8.029, -7.089, -4.015], [-4.015, -7.089, -4.015], [-4.015, -1.422, -4.015], [-8.029, -1.422, -4.015], [-8.029, -5.667, -2.007], [-10.037, -9.911, -2.007], [-4.015, -5.667, -2.007], [-6.022, -9.911, -2.007], [-4.015, 0.0, -2.007], [-6.022, -4.245, -2.007], [0.0, 0.0, -2.007], [-2.007, -4.245, -2.007], [-10.037, -8.5, 0.0], [-6.022, -8.5, 0.0], [-6.022, -2.833, 0.0], [-2.007, -2.833, 0.0], [-8.029, -7.089, 0.0], [-4.015, -7.089, 0.0], [-4.015, -1.422, 0.0], [-8.029, -1.422, 0.0], [-8.029, -5.667, 2.007], [-10.037, -9.911, 2.007], [-4.015, -5.667, 2.007], [-6.022, -9.911, 2.007], [-4.015, 0.0, 2.007], [-6.022, -4.245, 2.007], [0.0, 0.0, 2.007], [-2.007, -4.245, 2.007], [-10.037, -8.5, 4.015], [-6.022, -8.5, 4.015], [-6.022, -2.833, 4.015], [-2.007, -2.833, 4.015], [-8.029, -7.089, 4.015], [-4.015, -7.089, 4.015], [-4.015, -1.422, 4.015], [-8.029, -1.422, 4.015], [-8.029, -5.667, 6.022], [-10.037, -9.911, 6.022], [-4.015, -5.667, 6.022], [-6.022, -9.911, 6.022], [-4.015, 0.0, 6.022], [-6.022, -4.245, 6.022], [0.0, 0.0, 6.022], [-2.007, -4.245, 6.022], [-8.022, -7.134, 7.99], [-4.041, -1.456, 8.014], [-4.012, -7.062, 8.05], [-8.028, -1.433, 8.07], [-10.051, -8.49, 8.014], [-5.986, -8.512, 8.021], [-6.046, -2.844, 8.033], [-2.015, -2.831, 8.037], [-4.047, 0.06, 9.915], [-8.072, -5.671, 9.92], [-4.058, -5.608, 10.042], [-5.974, -10.034, 9.961], [-7.916, -0.043, 10.099], [-6.088, -4.222, 10.076], [-10.021, -9.836, 10.069], [-2.02, -4.225, 10.072], [-4.257, -7.228, 11.922], [-6.24, -8.695, 11.94], [-8.03, -6.982, 12.013], [-3.731, -1.166, 12.045], [-1.939, -2.914, 12.151], [-10.083, -8.568, 12.226], [-7.49, -0.897, 12.465], [-6.347, -3.599, 12.446], [-5.472, -1.636, 13.521], [-8.015, -9.119, 13.617], [-6.833, -5.616, 13.657], [-4.813, -6.207, 13.746], [-3.654, -2.515, 13.794], [-8.264, -2.728, 13.82], [-6.182, -10.0, 13.883], [-10.656, -10.444, 13.95], [-9.315, -6.612, 13.977], [-3.524, -7.805, 14.126], [-0.945, -0.261, 14.158], [-3.407, -0.31, 14.228], [-2.347, -3.973, 14.223], [-4.811, -4.172, 14.243], [-5.926, -7.987, 14.334], [-8.474, -4.734, 14.45], [-9.755, -8.628, 14.489], [-2.078, -1.986, 14.721], [-4.617, -9.671, 14.73], [-3.373, -5.779, 14.749], [-6.861, -4.326, 15.259], [-5.58, -0.536, 15.293], [-8.222, -8.067, 15.347], [-9.801, -5.398, 15.585], [-11.113, -9.22, 15.594], [-8.472, -1.612, 15.62], [-6.598, -2.293, 15.713], [-4.138, -2.182, 15.765], [-5.401, -6.004, 15.797], [-6.789, -9.765, 15.823], [-9.22, -9.923, 15.909], [-7.887, -6.092, 15.949], [-8.797, -3.566, 16.135], [-10.182, -7.367, 16.154], [-7.482, 0.128, 16.147], [-6.632, -7.673, 16.217], [-3.976, -0.136, 16.222], [-5.344, -3.86, 16.214], [-2.094, -0.828, 16.432], [-4.735, -8.424, 16.458], [-3.446, -4.587, 16.45], [-8.21, -8.178, 17.436], [-5.541, -0.652, 17.413], [-6.867, -4.369, 17.422], [-4.997, -5.102, 17.64], [-6.316, -8.883, 17.655], [-3.649, -1.336, 17.65], [-10.839, -9.241, 17.734], [-8.174, -1.683, 17.72], [-9.538, -5.434, 17.728], [-3.761, -6.68, 18.017], [-5.096, -10.473, 18.016], [-2.407, -2.904, 18.014], [-7.568, -10.574, 18.08], [-4.868, -3.017, 18.082], [-6.225, -6.784, 18.074], [-9.903, -7.405, 18.244], [-7.224, 0.133, 18.237], [-8.561, -3.632, 18.246], [-4.769, -8.494, 18.589], [-2.108, -0.931, 18.592], [-3.447, -4.7, 18.59], [-8.316, -6.946, 19.097], [-9.653, -10.731, 19.088], [-6.973, -3.168, 19.102], [-3.191, -8.034, 19.444], [-0.518, -0.481, 19.442], [-1.853, -4.253, 19.447], [-5.518, -4.863, 19.615], [-6.86, -8.645, 19.616], [-4.187, -1.089, 19.619], [-9.335, -8.749, 19.679], [-6.659, -1.193, 19.678], [-7.993, -4.969, 19.674], [-10.274, -6.214, 19.966], [-11.616, -9.994, 19.964], [-8.934, -2.434, 19.968], [-8.102, -10.33, 20.04], [-5.417, -2.768, 20.042], [-6.758, -6.55, 20.032], [-4.874, -7.264, 20.272], [-6.215, -11.042, 20.28], [-3.529, -3.482, 20.283], [-8.32, -7.04, 21.23], [-9.663, -10.816, 21.237], [-6.979, -3.255, 21.237], [-5.094, -3.968, 21.479], [-6.435, -7.753, 21.466], [-3.764, -0.196, 21.478], [-10.955, -8.09, 21.553], [-8.276, -0.532, 21.551], [-9.602, -4.315, 21.549], [-3.861, -5.553, 21.828], [-5.202, -9.33, 21.844], [-2.518, -1.769, 21.847], [-7.674, -9.438, 21.896], [-4.992, -1.877, 21.908], [-6.331, -5.652, 21.882], [-10.008, -6.276, 22.068], [-11.345, -10.052, 22.074], [-8.661, -2.489, 22.069], [-4.882, -7.355, 22.407], [-2.216, 0.206, 22.419], [-3.541, -3.583, 22.416], [-8.418, -5.807, 22.891], [-9.766, -9.598, 22.931], [-7.07, -2.052, 22.946], [-3.301, -6.885, 23.276], [-4.639, -10.676, 23.268], [-1.952, -3.114, 23.262], [-5.64, -3.718, 23.448], [-6.978, -7.514, 23.416], [-4.294, 0.043, 23.445], [-9.453, -7.615, 23.507], [-6.759, -0.07, 23.503], [-8.098, -3.828, 23.502], [-2.354, -5.066, 23.778], [-3.687, -8.84, 23.794], [-0.975, -1.309, 23.8], [-8.222, -9.204, 23.864], [-5.527, -1.641, 23.893], [-6.868, -5.399, 23.837], [-4.988, -6.093, 24.059], [-6.332, -9.904, 24.097], [-3.639, -2.358, 24.085]]}, "structure_relaxed_in_r2scan": {"lattice_angstrom": [[-8.029, 0.0, 0.0], [-4.015, -11.333, 0.0], [3.683, 3.184, 41.467]], "species": ["Ni", "Ni", "Ni", "B", "B", "B", "Ni", "Ni", "Ni", "Ni", "Ni", "Ni", "Ni", "Ni", "Ni", "B", "B", "B", "B", "B", "B", "B", "B", "B", "B", "B", "Ni", "Ni", "Ni", "Ni", "Ni", "Ni", "Ni", "Ni", "Ni", "B", "Ni", "Ni", "Ni", "Al", "Al", "As", "Al", "Al", "As", "Al", "As", "As", "As", "Ga", "As", "As", "As", "Ga", "Ga", "Ga", "Al", "Al", "Al", "Al", "As", "As", "As", "As", "Ga", "As", "Ga", "As", "Ga", "As", "Ga", "As", "Al", "Al", "Al", "Al", "As", "As", "As", "As", "Ga", "As", "Ga", "As", "Ga", "As", "Ga", "As", "Al", "Al", "Al", "Al", "As", "As", "As", "As", "Ga", "As", "Ga", "As", "Ga", "As", "Ga", "As", "Al", "Al", "Al", "Al", "As", "As", "As", "As", "Ga", "As", "Ga", "As", "Ga", "As", "Ga", "As", "As", "As", "As", "As", "Al", "Al", "Al", "Al", "Ga", "Ga", "Ga", "As", "Ga", "As", "As", "As", "As", "Al", "As", "As", "Al", "Al", "As", "Al", "Ni", "Ni", "Ni", "B", "B", "Ni", "B", "Ni", "Ni", "Ni", "Ni", "Ni", "Ni", "Ni", "Ni", "B", "B", "B", "B", "B", "B", "B", "B", "B", "B", "B", "Ni", "Ni", "Ni", "Ni", "Ni", "Ni", "Ni", "Ni", "Ni", "B", "B", "B", "Ni", "Ni", "Ni", "Ni", "Ni", "Ni", "B", "B", "B", "Ni", "Ni", "Ni", "Ni", "Ni", "Ni", "Ni", "Ni", "Ni", "B", "B", "B", "B", "B", "B", "B", "B", "B", "B", "B", "B", "Ni", "Ni", "Ni", "Ni", "Ni", "Ni", "Ni", "Ni", "Ni", "B", "B", "B", "Ni", "Ni", "Ni", "Ni", "Ni", "Ni", "B", "B", "B", "Ni", "Ni", "Ni", "Ni", "Ni", "Ni", "Ni", "Ni", "Ni", "B", "B", "B", "B", "B", "B", "B", "B", "B", "B", "B", "B", "Ni", "Ni", "Ni", "Ni", "Ni", "Ni", "Ni", "Ni", "Ni", "B", "B", "B", "Ni", "Ni", "Ni"], "cartesian_positions_angstrom": [[-4.083, -9.086, -16.432], [-1.417, -1.553, -16.37], [-2.736, -5.336, -16.34], [-10.238, -9.788, -16.256], [-8.868, -6.032, -16.141], [-7.571, -2.268, -16.145], [-4.025, -2.557, -16.121], [-5.356, -6.351, -16.1], [-6.784, -10.022, -16.054], [-6.315, -3.819, -15.877], [-4.97, 0.019, -15.848], [-7.633, -7.614, -15.805], [-7.416, -0.196, -15.759], [-8.818, -3.928, -15.716], [-10.165, -7.713, -15.706], [-3.055, -0.691, -15.568], [-5.773, -8.301, -15.576], [-4.382, -4.502, -15.542], [-7.295, -5.611, -15.322], [-8.694, -9.332, -15.338], [-5.976, -1.814, -15.317], [-4.174, -7.818, -14.845], [-1.468, -0.305, -14.67], [-2.751, -4.136, -14.624], [-4.396, -1.335, -14.511], [-5.68, -5.147, -14.454], [-10.629, -9.705, -14.289], [-5.096, -9.707, -14.25], [-8.162, -1.987, -14.193], [-9.372, -5.749, -14.167], [-2.589, -2.163, -14.125], [-3.86, -5.899, -14.094], [-4.878, -3.276, -13.91], [-7.391, -10.96, -13.785], [-6.023, -7.101, -13.812], [-7.934, 0.114, -13.696], [-7.3, -4.577, -13.572], [-8.292, -8.468, -13.589], [-6.036, -0.885, -13.433], [-10.463, -7.644, -13.124], [-9.388, -3.676, -12.744], [-7.976, -6.491, -12.36], [-6.317, -9.12, -12.326], [-9.327, -10.15, -12.365], [-3.959, -1.398, -12.206], [-6.367, -3.008, -12.049], [-7.96, -1.15, -11.97], [-4.434, -7.157, -11.927], [-2.01, -4.186, -10.279], [-4.068, -5.569, -10.121], [-6.121, -9.913, -10.002], [-9.986, -9.967, -10.0], [-6.069, -4.178, -9.942], [-8.064, -5.628, -10.012], [-8.067, 0.134, -9.877], [-4.017, -0.12, -9.849], [-1.983, -2.923, -8.122], [-10.025, -8.464, -8.038], [-6.01, -8.458, -8.024], [-6.064, -2.804, -7.976], [-4.001, -7.037, -8.083], [-8.025, -7.075, -8.034], [-8.074, -1.424, -8.004], [-3.991, -1.542, -7.929], [-8.029, -5.667, -6.022], [-10.037, -9.911, -6.022], [-4.015, -5.667, -6.022], [-6.022, -9.911, -6.022], [-4.015, 0.0, -6.022], [-6.022, -4.245, -6.022], [0.0, 0.0, -6.022], [-2.007, -4.245, -6.022], [-10.037, -8.5, -4.015], [-6.022, -8.5, -4.015], [-6.022, -2.833, -4.015], [-2.007, -2.833, -4.015], [-8.029, -7.089, -4.015], [-4.015, -7.089, -4.015], [-4.015, -1.422, -4.015], [-8.029, -1.422, -4.015], [-8.029, -5.667, -2.007], [-10.037, -9.911, -2.007], [-4.015, -5.667, -2.007], [-6.022, -9.911, -2.007], [-4.015, 0.0, -2.007], [-6.022, -4.245, -2.007], [0.0, 0.0, -2.007], [-2.007, -4.245, -2.007], [-10.037, -8.5, 0.0], [-6.022, -8.5, 0.0], [-6.022, -2.833, 0.0], [-2.007, -2.833, 0.0], [-8.029, -7.089, 0.0], [-4.015, -7.089, 0.0], [-4.015, -1.422, 0.0], [-8.029, -1.422, 0.0], [-8.029, -5.667, 2.007], [-10.037, -9.911, 2.007], [-4.015, -5.667, 2.007], [-6.022, -9.911, 2.007], [-4.015, 0.0, 2.007], [-6.022, -4.245, 2.007], [0.0, 0.0, 2.007], [-2.007, -4.245, 2.007], [-10.037, -8.5, 4.015], [-6.022, -8.5, 4.015], [-6.022, -2.833, 4.015], [-2.007, -2.833, 4.015], [-8.029, -7.089, 4.015], [-4.015, -7.089, 4.015], [-4.015, -1.422, 4.015], [-8.029, -1.422, 4.015], [-8.029, -5.667, 6.022], [-10.037, -9.911, 6.022], [-4.015, -5.667, 6.022], [-6.022, -9.911, 6.022], [-4.015, 0.0, 6.022], [-6.022, -4.245, 6.022], [0.0, 0.0, 6.022], [-2.007, -4.245, 6.022], [-8.018, -7.124, 7.99], [-4.036, -1.454, 8.012], [-4.01, -7.05, 8.051], [-8.022, -1.432, 8.051], [-10.05, -8.488, 8.028], [-5.982, -8.51, 8.034], [-6.042, -2.851, 8.049], [-2.007, -2.836, 8.049], [-4.043, 0.064, 9.921], [-8.057, -5.665, 9.932], [-4.051, -5.597, 10.057], [-5.96, -10.05, 9.946], [-7.905, -0.076, 10.111], [-6.08, -4.216, 10.098], [-10.024, -9.842, 10.064], [-2.006, -4.223, 10.082], [-4.233, -7.246, 11.893], [-6.196, -8.718, 11.936], [-7.978, -6.998, 12.007], [-3.725, -1.145, 12.063], [-1.928, -2.872, 12.148], [-10.077, -8.553, 12.202], [-7.471, -0.928, 12.45], [-6.39, -3.603, 12.489], [-5.456, -1.64, 13.536], [-7.988, -9.088, 13.607], [-6.813, -5.656, 13.682], [-4.818, -6.224, 13.743], [-3.655, -2.531, 13.816], [-8.294, -2.704, 13.798], [-6.173, -10.005, 13.905], [-10.655, -10.418, 13.912], [-9.27, -6.628, 13.978], [-3.514, -7.781, 14.116], [-0.946, -0.258, 14.145], [-3.424, -0.29, 14.237], [-2.343, -3.982, 14.209], [-4.799, -4.183, 14.253], [-5.906, -8.005, 14.343], [-8.457, -4.718, 14.416], [-9.743, -8.631, 14.47], [-2.075, -1.982, 14.697], [-4.592, -9.671, 14.679], [-3.351, -5.78, 14.725], [-6.851, -4.364, 15.28], [-5.602, -0.542, 15.298], [-8.229, -8.082, 15.379], [-9.782, -5.395, 15.575], [-11.117, -9.219, 15.574], [-8.486, -1.612, 15.611], [-6.62, -2.302, 15.711], [-4.174, -2.17, 15.772], [-5.411, -5.994, 15.813], [-6.839, -9.748, 15.841], [-9.24, -9.929, 15.912], [-7.898, -6.092, 15.96], [-8.793, -3.575, 16.118], [-10.17, -7.377, 16.137], [-7.473, 0.132, 16.117], [-6.635, -7.672, 16.22], [-3.997, -0.133, 16.24], [-5.347, -3.857, 16.216], [-2.102, -0.804, 16.406], [-4.734, -8.423, 16.439], [-3.435, -4.578, 16.421], [-8.217, -8.187, 17.463], [-5.559, -0.665, 17.431], [-6.868, -4.379, 17.435], [-4.992, -5.101, 17.642], [-6.319, -8.888, 17.654], [-3.655, -1.344, 17.646], [-10.844, -9.23, 17.736], [-8.189, -1.663, 17.705], [-9.549, -5.419, 17.724], [-3.749, -6.666, 17.988], [-5.081, -10.461, 17.996], [-2.392, -2.889, 17.987], [-7.557, -10.59, 18.08], [-4.85, -3.03, 18.082], [-6.208, -6.801, 18.074], [-9.904, -7.402, 18.244], [-7.226, 0.131, 18.226], [-8.556, -3.629, 18.234], [-4.752, -8.474, 18.555], [-2.096, -0.908, 18.551], [-3.43, -4.675, 18.553], [-8.327, -6.971, 19.132], [-9.668, -10.751, 19.121], [-6.98, -3.195, 19.133], [-3.19, -8.031, 19.437], [-0.518, -0.479, 19.439], [-1.854, -4.248, 19.441], [-5.54, -4.85, 19.614], [-6.877, -8.637, 19.62], [-4.209, -1.074, 19.621], [-9.347, -8.759, 19.705], [-6.674, -1.208, 19.69], [-8.009, -4.985, 19.686], [-10.261, -6.221, 19.954], [-11.607, -10.007, 19.954], [-8.918, -2.446, 19.951], [-8.107, -10.323, 20.043], [-5.421, -2.763, 20.046], [-6.76, -6.545, 20.037], [-4.87, -7.252, 20.248], [-6.212, -11.028, 20.253], [-3.529, -3.472, 20.258], [-8.324, -7.046, 21.258], [-9.671, -10.828, 21.259], [-6.986, -3.266, 21.26], [-5.099, -3.973, 21.473], [-6.434, -7.758, 21.46], [-3.766, -0.199, 21.474], [-10.967, -8.065, 21.556], [-8.285, -0.513, 21.551], [-9.616, -4.296, 21.554], [-3.852, -5.536, 21.806], [-5.192, -9.313, 21.817], [-2.512, -1.755, 21.818], [-7.661, -9.448, 21.893], [-4.979, -1.887, 21.906], [-6.316, -5.665, 21.88], [-10.011, -6.267, 22.068], [-11.343, -10.038, 22.071], [-8.663, -2.478, 22.062], [-4.869, -7.326, 22.372], [-2.198, 0.233, 22.374], [-3.537, -3.548, 22.378], [-8.434, -5.82, 22.924], [-9.776, -9.607, 22.963], [-7.086, -2.055, 22.968], [-3.3, -6.875, 23.281], [-4.634, -10.661, 23.26], [-1.954, -3.104, 23.257], [-5.664, -3.697, 23.451], [-6.995, -7.5, 23.417], [-4.321, 0.063, 23.446], [-9.467, -7.622, 23.526], [-6.775, -0.072, 23.52], [-8.117, -3.831, 23.507], [-2.355, -5.065, 23.775], [-3.678, -8.842, 23.791], [-0.981, -1.305, 23.784], [-8.216, -9.19, 23.867], [-5.526, -1.621, 23.898], [-6.873, -5.387, 23.839], [-4.982, -6.08, 24.04], [-6.325, -9.899, 24.07], [-3.636, -2.339, 24.062]]}}, {"contact_face": "(001)", "contact_strains_percent": [4.4, -5.0], "area_angstrom2": 91.0, "formula": "Al28As52B72Ga24Ni111", "electron_barrier_eV": 0.86, "hole_barrier_eV": 0.88, "interface_energy_J_per_m2": 1.16, "rough_electron_barriers_at_the_semiconductors_upper_and_lower_faces_from_the_field_in_its_middle_eV": [0.91, 0.8], "k_mesh": [4, 4, 1], "largest_force_eV_per_angstrom": 0.051, "relaxation_settled": true, "thickest_mixed_layer_angstrom": 0.4, "contact_atoms": 183, "contact_atoms_over_3.6_angstrom_from_the_semiconductors": 132, "structure_from_the_learned_potential": {"lattice_angstrom": [[8.029, 5.667, 0.0], [-8.029, 5.667, 0.0], [3.242, 3.073, 42.811]], "species": ["Ni", "Ni", "Ni", "Ni", "Ni", "Ni", "B", "B", "B", "B", "B", "B", "Ni", "Ni", "Ni", "Ni", "Ni", "Ni", "Ni", "B", "B", "B", "Ni", "Ni", "B", "B", "B", "Ni", "Ni", "Ni", "Ni", "Ni", "Ni", "Ni", "Ni", "Ni", "Al", "As", "Al", "As", "Ni", "Al", "Al", "As", "As", "As", "As", "As", "As", "Ga", "Ga", "Ga", "Ga", "Al", "Al", "Al", "Al", "As", "As", "As", "As", "Ga", "As", "Ga", "As", "Ga", "As", "Ga", "As", "Al", "Al", "Al", "Al", "As", "As", "As", "As", "Ga", "As", "Ga", "As", "Ga", "As", "Ga", "As", "Al", "Al", "Al", "Al", "As", "As", "As", "As", "Ga", "As", "Ga", "As", "Ga", "As", "Ga", "As", "Al", "Al", "Al", "Al", "As", "As", "As", "As", "Ga", "As", "Ga", "As", "Ga", "As", "Ga", "As", "As", "As", "As", "As", "Al", "Al", "Al", "Al", "Ga", "As", "As", "Ga", "Ga", "Ga", "As", "As", "As", "As", "As", "Al", "Al", "Ni", "As", "Ni", "Al", "Al", "Ni", "Ni", "Ni", "Ni", "Ni", "Ni", "Ni", "Ni", "Ni", "B", "Ni", "Ni", "B", "Ni", "B", "B", "B", "B", "Ni", "Ni", "Ni", "Ni", "Ni", "Ni", "B", "B", "B", "B", "B", "B", "Ni", "Ni", "Ni", "Ni", "Ni", "Ni", "B", "B", "B", "B", "B", "B", "Ni", "Ni", "Ni", "Ni", "Ni", "Ni", "Ni", "Ni", "Ni", "Ni", "Ni", "Ni", "B", "B", "B", "B", "B", "B", "Ni", "Ni", "Ni", "Ni", "Ni", "Ni", "B", "B", "B", "B", "B", "B", "Ni", "Ni", "Ni", "Ni", "Ni", "Ni", "B", "B", "B", "B", "B", "B", "Ni", "Ni", "Ni", "Ni", "Ni", "Ni", "Ni", "Ni", "Ni", "Ni", "Ni", "Ni", "B", "B", "B", "B", "B", "B", "Ni", "Ni", "Ni", "Ni", "Ni", "Ni", "B", "B", "B", "B", "B", "B", "Ni", "Ni", "Ni", "Ni", "Ni", "Ni", "B", "B", "B", "B", "B", "B", "Ni", "Ni", "Ni", "Ni", "Ni", "Ni", "Ni", "Ni", "Ni", "Ni", "Ni", "Ni", "B", "B", "B", "B", "B", "B"], "cartesian_positions_angstrom": [[3.249, 4.862, -16.003], [3.209, 8.608, -15.984], [-0.784, 9.571, -15.965], [-4.824, 6.714, -15.954], [-0.843, 5.813, -15.943], [-0.789, 1.989, -15.939], [1.376, 5.831, -15.74], [-2.593, 3.034, -15.708], [1.419, 9.62, -15.692], [1.37, 2.069, -15.678], [5.457, 4.922, -15.686], [-2.648, 6.779, -15.648], [0.658, 3.939, -15.404], [-3.176, 8.67, -15.398], [0.803, 7.704, -15.388], [4.847, 6.794, -15.387], [-3.233, 4.875, -15.328], [-7.191, 5.824, -15.326], [2.698, 3.02, -14.441], [2.1, 4.899, -14.346], [-1.853, 2.144, -14.219], [2.185, 8.7, -14.213], [-1.3, 7.702, -14.175], [2.714, 6.769, -14.182], [-1.841, 9.612, -14.166], [-1.894, 5.881, -14.119], [-5.871, 6.853, -14.116], [6.721, 5.859, -14.095], [-3.782, 3.007, -13.782], [4.384, 4.88, -13.818], [0.296, 9.491, -13.759], [0.264, 5.757, -13.747], [-5.464, 4.928, -13.747], [-3.778, 6.794, -13.724], [0.294, 2.146, -13.653], [-1.503, 4.018, -13.666], [4.977, 6.815, -12.588], [-7.543, 5.706, -12.575], [1.138, 7.578, -12.539], [-3.53, 4.832, -12.429], [2.219, 4.952, -12.442], [-2.38, 7.993, -12.191], [2.364, 2.489, -12.15], [0.111, 4.092, -12.032], [4.236, 4.233, -11.6], [5.977, 7.223, -10.22], [1.917, 7.112, -10.131], [-1.897, 7.043, -9.991], [-5.871, 7.08, -9.972], [0.016, 11.54, -10.042], [-3.886, 5.623, -9.976], [0.024, 5.529, -9.959], [4.019, 5.816, -9.771], [-2.027, 2.8, -8.067], [1.946, 8.497, -8.07], [-1.977, 8.518, -8.026], [2.046, 2.83, -7.994], [-0.013, 9.968, -8.112], [-4.027, 4.18, -8.03], [0.005, 4.162, -7.974], [4.022, 4.235, -7.948], [-4.015, 5.667, -6.022], [2.007, 7.089, -6.022], [8.029, 5.667, -6.022], [-2.007, 7.089, -6.022], [0.0, 5.667, -6.022], [-2.007, 1.422, -6.022], [4.015, 5.667, -6.022], [2.007, 1.422, -6.022], [2.007, 8.5, -4.015], [-2.007, 8.5, -4.015], [-2.007, 2.833, -4.015], [2.007, 2.833, -4.015], [-4.015, 4.245, -4.015], [0.0, 9.911, -4.015], [0.0, 4.245, -4.015], [4.015, 4.245, -4.015], [-4.015, 5.667, -2.007], [2.007, 7.089, -2.007], [8.029, 5.667, -2.007], [-2.007, 7.089, -2.007], [0.0, 5.667, -2.007], [-2.007, 1.422, -2.007], [4.015, 5.667, -2.007], [2.007, 1.422, -2.007], [2.007, 8.5, 0.0], [-2.007, 8.5, 0.0], [-2.007, 2.833, 0.0], [2.007, 2.833, 0.0], [-4.015, 4.245, 0.0], [0.0, 9.911, 0.0], [0.0, 4.245, 0.0], [4.015, 4.245, 0.0], [-4.015, 5.667, 2.007], [2.007, 7.089, 2.007], [8.029, 5.667, 2.007], [-2.007, 7.089, 2.007], [0.0, 5.667, 2.007], [-2.007, 1.422, 2.007], [4.015, 5.667, 2.007], [2.007, 1.422, 2.007], [2.007, 8.5, 4.015], [-2.007, 8.5, 4.015], [-2.007, 2.833, 4.015], [2.007, 2.833, 4.015], [-4.015, 4.245, 4.015], [0.0, 9.911, 4.015], [0.0, 4.245, 4.015], [4.015, 4.245, 4.015], [-4.015, 5.667, 6.022], [2.007, 7.089, 6.022], [8.029, 5.667, 6.022], [-2.007, 7.089, 6.022], [0.0, 5.667, 6.022], [-2.007, 1.422, 6.022], [4.015, 5.667, 6.022], [2.007, 1.422, 6.022], [-0.02, 9.791, 7.948], [4.033, 4.255, 8.09], [0.024, 4.255, 7.996], [-4.054, 4.273, 8.06], [2.034, 2.899, 7.952], [-2.034, 2.948, 7.92], [-2.038, 8.422, 8.107], [2.04, 8.426, 8.12], [-0.089, 11.515, 9.612], [-6.077, 7.087, 9.849], [5.919, 7.204, 9.852], [4.242, 5.471, 10.266], [0.039, 5.558, 10.052], [-4.034, 5.704, 10.055], [-1.943, 7.02, 10.198], [1.917, 7.166, 10.342], [-0.278, 10.36, 11.743], [3.787, 3.044, 12.306], [-0.343, 4.066, 12.095], [1.448, 2.051, 12.127], [-2.272, 2.38, 12.145], [1.496, 8.867, 12.203], [-4.628, 4.781, 12.322], [5.442, 4.667, 12.31], [-1.031, 7.589, 12.509], [2.978, 6.638, 12.605], [-6.772, 5.545, 13.363], [3.629, 8.574, 13.671], [-4.537, 6.658, 13.713], [-0.48, 1.844, 13.769], [-0.526, 5.623, 13.788], [3.455, 4.704, 13.841], [-0.498, 9.476, 13.815], [-2.852, 8.467, 14.139], [1.14, 3.683, 13.956], [-2.329, 6.567, 14.179], [5.16, 6.612, 14.051], [-2.886, 4.727, 14.164], [1.603, 9.356, 14.182], [1.105, 7.459, 14.189], [1.646, 5.574, 14.195], [5.713, 4.731, 14.276], [1.57, 1.638, 14.313], [-2.336, 2.8, 14.333], [-5.126, 4.761, 15.288], [-0.998, 7.529, 15.387], [2.961, 2.799, 15.37], [7.096, 5.684, 15.38], [3.046, 6.608, 15.357], [-0.97, 3.757, 15.397], [-1.636, 5.615, 15.696], [2.4, 8.476, 15.646], [2.389, 4.678, 15.692], [-1.585, 9.427, 15.704], [-1.625, 1.846, 15.723], [-5.645, 6.604, 15.806], [-3.438, 6.65, 15.955], [0.603, 9.466, 15.98], [0.606, 5.693, 15.981], [-3.47, 2.895, 15.974], [4.62, 4.76, 15.994], [0.572, 1.957, 16.01], [3.215, 7.57, 17.127], [-0.774, 4.742, 17.156], [-4.789, 5.676, 17.125], [-0.782, 0.968, 17.158], [-0.778, 8.516, 17.148], [3.234, 3.79, 17.133], [5.124, 6.675, 17.497], [1.122, 3.836, 17.523], [-2.892, 4.782, 17.492], [-6.906, 5.725, 17.498], [1.117, 7.604, 17.522], [-2.893, 8.55, 17.499], [2.686, 5.691, 17.668], [-1.34, 2.86, 17.708], [2.68, 9.47, 17.639], [-1.331, 10.416, 17.675], [-1.33, 6.634, 17.69], [-5.338, 7.587, 17.709], [4.592, 4.795, 18.04], [0.577, 1.96, 18.065], [-3.45, 2.913, 18.031], [0.584, 9.518, 18.042], [0.581, 5.738, 18.05], [-3.437, 6.679, 18.03], [3.24, 7.618, 19.206], [-0.764, 4.782, 19.227], [-4.778, 5.71, 19.208], [-0.769, 0.994, 19.226], [-0.767, 8.563, 19.22], [3.248, 3.843, 19.217], [-2.57, 2.017, 19.417], [1.455, 4.857, 19.438], [-2.564, 5.797, 19.422], [1.46, 1.074, 19.432], [1.447, 8.631, 19.429], [5.464, 3.908, 19.422], [4.846, 5.777, 19.823], [0.839, 2.945, 19.834], [-3.176, 3.885, 19.819], [0.837, 10.499, 19.826], [0.831, 6.722, 19.836], [-3.183, 7.664, 19.82], [2.181, 7.779, 20.939], [-1.838, 4.948, 20.937], [-5.843, 5.888, 20.936], [6.19, 6.834, 20.936], [-1.839, 8.724, 20.935], [2.185, 4.002, 20.944], [2.705, 5.876, 21.36], [-1.312, 3.041, 21.352], [-5.323, 3.984, 21.355], [6.721, 4.931, 21.357], [-1.312, 6.822, 21.362], [2.708, 2.096, 21.363], [4.338, 7.741, 21.456], [0.326, 4.909, 21.473], [-3.69, 5.853, 21.456], [0.329, 1.13, 21.466], [0.326, 8.687, 21.47], [4.339, 3.965, 21.462], [4.862, 5.836, 21.883], [0.854, 3.002, 21.884], [-3.171, 3.947, 21.88], [0.85, 10.559, 21.887], [0.849, 6.783, 21.892], [-3.172, 7.726, 21.883], [2.199, 7.837, 23.004], [-1.823, 5.009, 22.99], [-5.831, 5.95, 22.996], [6.211, 6.893, 22.991], [-1.823, 8.788, 22.994], [2.195, 4.063, 23.001], [1.571, 5.93, 23.402], [-2.443, 3.097, 23.386], [1.572, 9.704, 23.397], [5.592, 4.985, 23.399], [-2.442, 6.877, 23.392], [1.576, 2.151, 23.396], [3.796, 5.996, 23.604], [-0.221, 3.179, 23.59], [-4.241, 4.112, 23.602], [-0.222, 10.717, 23.609], [-0.218, 6.965, 23.611], [-4.232, 7.904, 23.612], [2.441, 8.826, 24.79], [-1.56, 5.993, 24.769], [-5.57, 6.938, 24.781], [-1.558, 2.214, 24.764], [-1.565, 9.762, 24.788], [2.454, 5.045, 24.787], [4.362, 7.922, 25.122], [0.358, 5.1, 25.112], [-3.664, 6.036, 25.122], [0.353, 1.32, 25.113], [0.347, 8.87, 25.166], [4.366, 4.148, 25.158], [1.919, 6.954, 25.346], [-2.103, 4.116, 25.299], [-6.124, 5.073, 25.315], [5.931, 6.011, 25.313], [-2.101, 7.894, 25.319], [1.918, 3.174, 25.328], [3.803, 6.037, 25.664], [-0.182, 3.223, 25.653], [-4.234, 4.149, 25.668], [-0.212, 10.763, 25.678], [-0.204, 6.991, 25.692], [-4.203, 7.935, 25.694]]}, "structure_relaxed_in_r2scan": {"lattice_angstrom": [[8.029, 5.667, 0.0], [-8.029, 5.667, 0.0], [3.172, 3.028, 42.839]], "species": ["Ni", "Ni", "Ni", "Ni", "Ni", "Ni", "B", "B", "B", "B", "B", "B", "Ni", "Ni", "Ni", "Ni", "Ni", "Ni", "Ni", "B", "B", "B", "Ni", "Ni", "B", "B", "B", "Ni", "Ni", "Ni", "Ni", "Ni", "Ni", "Ni", "Ni", "Ni", "Al", "As", "Al", "As", "Ni", "Al", "Al", "As", "As", "As", "As", "As", "As", "Ga", "Ga", "Ga", "Ga", "Al", "Al", "Al", "Al", "As", "As", "As", "As", "Ga", "As", "Ga", "As", "Ga", "As", "Ga", "As", "Al", "Al", "Al", "Al", "As", "As", "As", "As", "Ga", "As", "Ga", "As", "Ga", "As", "Ga", "As", "Al", "Al", "Al", "Al", "As", "As", "As", "As", "Ga", "As", "Ga", "As", "Ga", "As", "Ga", "As", "Al", "Al", "Al", "Al", "As", "As", "As", "As", "Ga", "As", "Ga", "As", "Ga", "As", "Ga", "As", "As", "As", "As", "As", "Al", "Al", "Al", "Al", "Ga", "As", "As", "Ga", "Ga", "Ga", "As", "As", "As", "As", "As", "Al", "Al", "Ni", "As", "Ni", "Al", "Al", "Ni", "Ni", "Ni", "Ni", "Ni", "Ni", "Ni", "Ni", "Ni", "B", "Ni", "Ni", "B", "Ni", "B", "B", "B", "B", "Ni", "Ni", "Ni", "Ni", "Ni", "Ni", "B", "B", "B", "B", "B", "B", "Ni", "Ni", "Ni", "Ni", "Ni", "Ni", "B", "B", "B", "B", "B", "B", "Ni", "Ni", "Ni", "Ni", "Ni", "Ni", "Ni", "Ni", "Ni", "Ni", "Ni", "Ni", "B", "B", "B", "B", "B", "B", "Ni", "Ni", "Ni", "Ni", "Ni", "Ni", "B", "B", "B", "B", "B", "B", "Ni", "Ni", "Ni", "Ni", "Ni", "Ni", "B", "B", "B", "B", "B", "B", "Ni", "Ni", "Ni", "Ni", "Ni", "Ni", "Ni", "Ni", "Ni", "Ni", "Ni", "Ni", "B", "B", "B", "B", "B", "B", "Ni", "Ni", "Ni", "Ni", "Ni", "Ni", "B", "B", "B", "B", "B", "B", "Ni", "Ni", "Ni", "Ni", "Ni", "Ni", "B", "B", "B", "B", "B", "B", "Ni", "Ni", "Ni", "Ni", "Ni", "Ni", "Ni", "Ni", "Ni", "Ni", "Ni", "Ni", "B", "B", "B", "B", "B", "B"], "cartesian_positions_angstrom": [[3.246, 4.893, -16.012], [3.214, 8.629, -16.004], [-0.786, 9.608, -15.986], [-4.823, 6.748, -15.972], [-0.842, 5.845, -15.955], [-0.788, 2.013, -15.96], [1.366, 5.839, -15.722], [-2.584, 3.048, -15.712], [1.425, 9.626, -15.704], [1.371, 2.078, -15.657], [5.44, 4.923, -15.674], [-2.65, 6.782, -15.624], [0.643, 3.942, -15.39], [-3.171, 8.669, -15.39], [0.817, 7.718, -15.387], [4.843, 6.808, -15.377], [-3.245, 4.887, -15.319], [-7.19, 5.829, -15.322], [2.695, 3.04, -14.437], [2.091, 4.908, -14.346], [-1.847, 2.164, -14.239], [2.201, 8.719, -14.229], [-1.296, 7.719, -14.168], [2.706, 6.786, -14.147], [-1.822, 9.628, -14.187], [-1.894, 5.884, -14.114], [-5.869, 6.853, -14.122], [6.72, 5.872, -14.104], [-3.786, 3.021, -13.798], [4.396, 4.88, -13.817], [0.305, 9.517, -13.795], [0.251, 5.752, -13.758], [-5.482, 4.93, -13.705], [-3.804, 6.774, -13.712], [0.28, 2.138, -13.63], [-1.524, 4.017, -13.626], [4.979, 6.83, -12.617], [-7.56, 5.699, -12.556], [1.072, 7.609, -12.571], [-3.52, 4.838, -12.42], [2.24, 4.95, -12.442], [-2.412, 7.967, -12.191], [2.396, 2.468, -12.156], [0.126, 4.105, -12.038], [4.248, 4.227, -11.59], [5.962, 7.227, -10.219], [1.905, 7.112, -10.154], [-1.907, 7.031, -9.982], [-5.869, 7.076, -9.962], [0.013, 11.545, -10.053], [-3.892, 5.598, -9.985], [0.021, 5.52, -9.951], [4.01, 5.809, -9.766], [-2.032, 2.796, -8.071], [1.943, 8.488, -8.086], [-1.968, 8.515, -8.035], [2.051, 2.832, -8.001], [-0.008, 9.974, -8.109], [-4.033, 4.177, -8.012], [0.004, 4.159, -7.961], [4.028, 4.235, -7.938], [-4.015, 5.667, -6.022], [2.007, 7.089, -6.022], [8.029, 5.667, -6.022], [-2.007, 7.089, -6.022], [0.0, 5.667, -6.022], [-2.007, 1.422, -6.022], [4.015, 5.667, -6.022], [2.007, 1.422, -6.022], [2.007, 8.5, -4.015], [-2.007, 8.5, -4.015], [-2.007, 2.833, -4.015], [2.007, 2.833, -4.015], [-4.015, 4.245, -4.015], [0.0, 9.911, -4.015], [0.0, 4.245, -4.015], [4.015, 4.245, -4.015], [-4.015, 5.667, -2.007], [2.007, 7.089, -2.007], [8.029, 5.667, -2.007], [-2.007, 7.089, -2.007], [0.0, 5.667, -2.007], [-2.007, 1.422, -2.007], [4.015, 5.667, -2.007], [2.007, 1.422, -2.007], [2.007, 8.5, 0.0], [-2.007, 8.5, 0.0], [-2.007, 2.833, 0.0], [2.007, 2.833, 0.0], [-4.015, 4.245, 0.0], [0.0, 9.911, 0.0], [0.0, 4.245, 0.0], [4.015, 4.245, 0.0], [-4.015, 5.667, 2.007], [2.007, 7.089, 2.007], [8.029, 5.667, 2.007], [-2.007, 7.089, 2.007], [0.0, 5.667, 2.007], [-2.007, 1.422, 2.007], [4.015, 5.667, 2.007], [2.007, 1.422, 2.007], [2.007, 8.5, 4.015], [-2.007, 8.5, 4.015], [-2.007, 2.833, 4.015], [2.007, 2.833, 4.015], [-4.015, 4.245, 4.015], [0.0, 9.911, 4.015], [0.0, 4.245, 4.015], [4.015, 4.245, 4.015], [-4.015, 5.667, 6.022], [2.007, 7.089, 6.022], [8.029, 5.667, 6.022], [-2.007, 7.089, 6.022], [0.0, 5.667, 6.022], [-2.007, 1.422, 6.022], [4.015, 5.667, 6.022], [2.007, 1.422, 6.022], [-0.014, 9.798, 7.939], [4.036, 4.267, 8.076], [0.021, 4.256, 7.984], [-4.051, 4.284, 8.053], [2.035, 2.903, 7.958], [-2.037, 2.945, 7.932], [-2.034, 8.43, 8.11], [2.046, 8.426, 8.134], [-0.081, 11.516, 9.617], [-6.062, 7.078, 9.842], [5.927, 7.221, 9.87], [4.314, 5.419, 10.275], [0.05, 5.56, 10.045], [-4.007, 5.7, 10.074], [-1.92, 7.042, 10.197], [1.942, 7.162, 10.332], [-0.266, 10.383, 11.739], [3.759, 3.042, 12.332], [-0.374, 4.083, 12.091], [1.431, 2.087, 12.104], [-2.309, 2.463, 12.143], [1.515, 8.877, 12.185], [-4.619, 4.768, 12.32], [5.453, 4.613, 12.312], [-1.032, 7.621, 12.524], [2.977, 6.639, 12.607], [-6.754, 5.581, 13.347], [3.642, 8.572, 13.673], [-4.5, 6.65, 13.702], [-0.458, 1.867, 13.757], [-0.492, 5.648, 13.786], [3.491, 4.734, 13.85], [-0.47, 9.498, 13.818], [-2.834, 8.488, 14.157], [1.176, 3.707, 13.958], [-2.323, 6.584, 14.171], [5.183, 6.612, 14.026], [-2.835, 4.725, 14.087], [1.631, 9.385, 14.154], [1.146, 7.483, 14.186], [1.658, 5.595, 14.192], [5.732, 4.745, 14.275], [1.598, 1.666, 14.285], [-2.312, 2.8, 14.325], [-5.083, 4.769, 15.268], [-0.971, 7.541, 15.371], [2.984, 2.81, 15.352], [7.134, 5.7, 15.355], [3.076, 6.628, 15.359], [-0.937, 3.772, 15.378], [-1.6, 5.63, 15.659], [2.442, 8.499, 15.617], [2.423, 4.698, 15.672], [-1.547, 9.444, 15.683], [-1.586, 1.862, 15.707], [-5.606, 6.608, 15.759], [-3.4, 6.661, 15.951], [0.641, 9.462, 15.974], [0.641, 5.702, 15.984], [-3.422, 2.898, 15.975], [4.652, 4.758, 16.001], [0.609, 1.946, 15.999], [3.212, 7.575, 17.119], [-0.786, 4.744, 17.137], [-4.797, 5.68, 17.104], [-0.797, 0.971, 17.136], [-0.779, 8.513, 17.135], [3.222, 3.789, 17.12], [5.1, 6.671, 17.531], [1.093, 3.833, 17.546], [-2.92, 4.781, 17.524], [-6.931, 5.723, 17.515], [1.095, 7.609, 17.556], [-2.912, 8.551, 17.529], [2.678, 5.688, 17.644], [-1.343, 2.861, 17.672], [2.687, 9.47, 17.597], [-1.326, 10.412, 17.641], [-1.338, 6.631, 17.666], [-5.34, 7.58, 17.671], [4.57, 4.79, 18.037], [0.555, 1.956, 18.048], [-3.465, 2.909, 18.033], [0.571, 9.518, 18.03], [0.561, 5.735, 18.039], [-3.458, 6.677, 18.021], [3.2, 7.611, 19.198], [-0.803, 4.77, 19.218], [-4.822, 5.702, 19.197], [-0.809, 0.986, 19.211], [-0.803, 8.55, 19.212], [3.207, 3.828, 19.212], [-2.615, 2.002, 19.422], [1.409, 4.833, 19.428], [-2.612, 5.778, 19.417], [1.41, 1.049, 19.421], [1.4, 8.61, 19.432], [5.423, 3.887, 19.419], [4.836, 5.758, 19.83], [0.831, 2.924, 19.838], [-3.194, 3.876, 19.829], [0.818, 10.479, 19.832], [0.824, 6.701, 19.842], [-3.193, 7.646, 19.829], [2.19, 7.774, 20.948], [-1.83, 4.946, 20.945], [-5.838, 5.888, 20.938], [6.201, 6.83, 20.942], [-1.829, 8.722, 20.944], [2.193, 4.0, 20.952], [2.69, 5.878, 21.402], [-1.329, 3.043, 21.382], [-5.346, 3.988, 21.389], [6.702, 4.934, 21.395], [-1.327, 6.825, 21.394], [2.69, 2.101, 21.399], [4.338, 7.729, 21.43], [0.323, 4.897, 21.445], [-3.694, 5.84, 21.434], [0.326, 1.117, 21.436], [0.327, 8.675, 21.45], [4.338, 3.954, 21.442], [4.838, 5.833, 21.884], [0.825, 2.997, 21.881], [-3.195, 3.942, 21.88], [0.824, 10.556, 21.887], [0.825, 6.777, 21.895], [-3.194, 7.721, 21.884], [2.203, 7.844, 23.006], [-1.83, 5.014, 22.993], [-5.844, 5.961, 22.998], [6.205, 6.903, 22.993], [-1.825, 8.792, 22.997], [2.182, 4.071, 23.004], [1.605, 5.945, 23.419], [-2.418, 3.106, 23.398], [1.605, 9.713, 23.407], [5.63, 4.995, 23.407], [-2.41, 6.888, 23.403], [1.605, 2.163, 23.405], [3.825, 5.99, 23.628], [-0.198, 3.173, 23.611], [-4.22, 4.108, 23.62], [-0.196, 10.715, 23.63], [-0.193, 6.961, 23.63], [-4.208, 7.904, 23.628], [2.434, 8.814, 24.815], [-1.562, 5.982, 24.786], [-5.573, 6.93, 24.797], [-1.564, 2.202, 24.783], [-1.564, 9.749, 24.807], [2.456, 5.034, 24.804], [4.34, 7.906, 25.176], [0.331, 5.087, 25.157], [-3.689, 6.024, 25.161], [0.33, 1.307, 25.162], [0.326, 8.854, 25.215], [4.346, 4.134, 25.208], [1.921, 6.938, 25.324], [-2.106, 4.103, 25.281], [-6.125, 5.059, 25.295], [5.938, 5.993, 25.296], [-2.103, 7.88, 25.301], [1.907, 3.163, 25.302], [3.79, 6.017, 25.7], [-0.209, 3.209, 25.683], [-4.25, 4.13, 25.695], [-0.224, 10.739, 25.706], [-0.218, 6.978, 25.724], [-4.223, 7.924, 25.717]]}}, {"contact_face": "(001)", "contact_strains_percent": [4.5, -5.1], "area_angstrom2": 91.0, "formula": "Al28As52B72Ga24Ni111", "electron_barrier_eV": 0.76, "hole_barrier_eV": 0.98, "interface_energy_J_per_m2": 1.2, "rough_electron_barriers_at_the_semiconductors_upper_and_lower_faces_from_the_field_in_its_middle_eV": [0.65, 0.87], "k_mesh": [4, 2, 1], "largest_force_eV_per_angstrom": 0.056, "relaxation_settled": true, "thickest_mixed_layer_angstrom": 0.5, "contact_atoms": 183, "contact_atoms_over_3.6_angstrom_from_the_semiconductors": 129, "structure_from_the_learned_potential": {"lattice_angstrom": [[-8.029, 0.0, 0.0], [-4.015, -11.333, 0.0], [-1.776, 5.757, 42.746]], "species": ["Ni", "Ni", "Ni", "Ni", "Ni", "Ni", "B", "B", "B", "B", "B", "B", "Ni", "Ni", "Ni", "Ni", "Ni", "Ni", "Ni", "B", "Ni", "B", "B", "B", "B", "B", "Ni", "Ni", "Ni", "Ni", "Ni", "Ni", "Ni", "Ni", "Ni", "Ni", "Al", "Al", "Al", "As", "Ni", "Al", "As", "As", "As", "As", "As", "As", "As", "Ga", "Ga", "Ga", "Ga", "Al", "Al", "Al", "Al", "As", "As", "As", "As", "Ga", "As", "Ga", "As", "Ga", "As", "Ga", "As", "Al", "Al", "Al", "Al", "As", "As", "As", "As", "Ga", "As", "Ga", "As", "Ga", "As", "Ga", "As", "Al", "Al", "Al", "Al", "As", "As", "As", "As", "Ga", "As", "Ga", "As", "Ga", "As", "Ga", "As", "Al", "Al", "Al", "Al", "As", "As", "As", "As", "Ga", "As", "Ga", "As", "Ga", "As", "Ga", "As", "As", "As", "As", "As", "Al", "Al", "Al", "Al", "Ga", "As", "Ga", "Ga", "Ga", "As", "As", "As", "As", "Ni", "As", "Al", "Ni", "Al", "Al", "As", "As", "Al", "Ni", "Ni", "Ni", "Ni", "Ni", "Ni", "Ni", "Ni", "Ni", "Ni", "Ni", "B", "Ni", "B", "B", "B", "B", "B", "Ni", "Ni", "Ni", "Ni", "Ni", "Ni", "B", "B", "B", "B", "B", "B", "Ni", "Ni", "Ni", "Ni", "Ni", "Ni", "B", "B", "B", "B", "B", "B", "Ni", "Ni", "Ni", "Ni", "Ni", "Ni", "Ni", "Ni", "Ni", "Ni", "Ni", "Ni", "B", "B", "B", "B", "B", "B", "Ni", "Ni", "Ni", "Ni", "Ni", "Ni", "B", "B", "B", "B", "B", "B", "Ni", "Ni", "Ni", "Ni", "Ni", "Ni", "B", "B", "B", "B", "B", "B", "Ni", "Ni", "Ni", "Ni", "Ni", "Ni", "Ni", "Ni", "Ni", "Ni", "Ni", "Ni", "B", "B", "B", "B", "B", "B", "Ni", "Ni", "Ni", "Ni", "Ni", "Ni", "B", "B", "B", "B", "B", "B", "Ni", "Ni", "Ni", "Ni", "Ni", "Ni", "B", "B", "B", "B", "B", "B", "Ni", "Ni", "Ni", "Ni", "Ni", "Ni", "Ni", "Ni", "Ni", "Ni", "Ni", "Ni", "B", "B", "B", "B", "B", "B"], "cartesian_positions_angstrom": [[-7.712, -0.222, -15.987], [-5.748, -5.9, -15.94], [-4.387, -2.156, -15.93], [-10.411, -7.819, -15.941], [-7.081, -9.684, -15.932], [-9.039, -4.016, -15.911], [-7.871, -2.244, -15.665], [-10.56, -9.837, -15.603], [-9.255, -6.013, -15.6], [-3.227, -0.385, -15.564], [-4.551, -4.166, -15.565], [-5.898, -7.93, -15.572], [-3.175, -5.61, -15.352], [-7.856, -7.352, -15.342], [-1.776, -1.702, -15.312], [-4.56, -9.396, -15.299], [-5.235, 0.017, -15.245], [-6.499, -3.596, -15.141], [-2.966, -3.506, -14.333], [-8.131, -1.1, -14.281], [-9.008, -9.159, -14.226], [-10.962, -8.734, -14.173], [-7.556, -10.571, -14.156], [-6.29, -6.732, -14.127], [-9.604, -4.835, -14.094], [-4.875, -3.033, -14.04], [-4.45, -7.393, -14.09], [-7.706, -5.413, -13.81], [-1.648, 0.235, -13.774], [-5.001, -5.101, -13.715], [-3.73, -1.273, -13.706], [-6.628, -8.729, -13.698], [-8.484, -3.066, -13.66], [-11.225, -10.698, -13.689], [-9.867, -6.804, -13.681], [-6.255, -1.663, -13.388], [-9.15, -10.891, -12.589], [-6.491, -3.817, -12.437], [-4.745, -9.237, -12.393], [-8.064, -7.32, -12.334], [-10.401, -8.714, -12.205], [-2.335, -2.849, -12.168], [-8.327, -1.114, -12.151], [-3.62, -6.577, -12.142], [-4.504, -1.698, -11.49], [-5.918, -9.808, -10.137], [-10.075, -9.762, -10.124], [-1.985, -4.219, -10.099], [-6.146, -4.344, -10.067], [-8.086, -5.834, -10.109], [-4.029, -5.555, -9.94], [-3.981, 0.172, -9.916], [-7.992, 0.087, -9.804], [-6.02, -2.864, -8.064], [-2.019, -2.856, -8.048], [-5.999, -8.502, -8.048], [-10.042, -8.488, -8.012], [-4.01, -7.08, -8.03], [-8.036, -7.135, -8.03], [-4.012, -1.406, -8.019], [-8.025, -1.484, -7.987], [-8.029, -5.667, -6.022], [-10.037, -9.911, -6.022], [-4.015, -5.667, -6.022], [-6.022, -9.911, -6.022], [-4.015, 0.0, -6.022], [-6.022, -4.245, -6.022], [0.0, 0.0, -6.022], [-2.007, -4.245, -6.022], [-10.037, -8.5, -4.015], [-6.022, -8.5, -4.015], [-6.022, -2.833, -4.015], [-2.007, -2.833, -4.015], [-8.029, -7.089, -4.015], [-4.015, -7.089, -4.015], [-4.015, -1.422, -4.015], [-8.029, -1.422, -4.015], [-8.029, -5.667, -2.007], [-10.037, -9.911, -2.007], [-4.015, -5.667, -2.007], [-6.022, -9.911, -2.007], [-4.015, 0.0, -2.007], [-6.022, -4.245, -2.007], [0.0, 0.0, -2.007], [-2.007, -4.245, -2.007], [-10.037, -8.5, 0.0], [-6.022, -8.5, 0.0], [-6.022, -2.833, 0.0], [-2.007, -2.833, 0.0], [-8.029, -7.089, 0.0], [-4.015, -7.089, 0.0], [-4.015, -1.422, 0.0], [-8.029, -1.422, 0.0], [-8.029, -5.667, 2.007], [-10.037, -9.911, 2.007], [-4.015, -5.667, 2.007], [-6.022, -9.911, 2.007], [-4.015, 0.0, 2.007], [-6.022, -4.245, 2.007], [0.0, 0.0, 2.007], [-2.007, -4.245, 2.007], [-10.037, -8.5, 4.015], [-6.022, -8.5, 4.015], [-6.022, -2.833, 4.015], [-2.007, -2.833, 4.015], [-8.029, -7.089, 4.015], [-4.015, -7.089, 4.015], [-4.015, -1.422, 4.015], [-8.029, -1.422, 4.015], [-8.029, -5.667, 6.022], [-10.037, -9.911, 6.022], [-4.015, -5.667, 6.022], [-6.022, -9.911, 6.022], [-4.015, 0.0, 6.022], [-6.022, -4.245, 6.022], [0.0, 0.0, 6.022], [-2.007, -4.245, 6.022], [-7.998, -1.505, 7.94], [-3.992, -1.436, 8.049], [-8.074, -7.055, 8.046], [-4.065, -7.09, 8.07], [-10.071, -8.427, 7.943], [-5.984, -2.859, 8.02], [-1.992, -2.858, 8.056], [-6.086, -8.497, 8.064], [-7.966, 0.061, 9.74], [-10.016, -9.857, 9.873], [-4.017, -5.596, 10.01], [-4.07, -0.029, 10.041], [-7.976, -5.689, 10.068], [-6.012, -4.226, 10.052], [-5.917, -9.89, 10.16], [-2.104, -4.107, 10.197], [-0.632, -1.229, 11.804], [-2.758, -0.018, 11.991], [-7.949, -7.421, 12.012], [-10.046, -8.892, 12.12], [-8.958, -4.991, 12.152], [-2.499, -2.748, 12.359], [-6.733, -4.095, 12.415], [-5.418, -0.602, 12.478], [-3.601, -6.147, 12.496], [-4.956, -9.836, 12.504], [-8.361, -2.86, 13.607], [-9.706, -6.845, 13.642], [-3.833, -8.163, 13.675], [-6.482, -8.497, 13.691], [-10.993, -10.49, 13.716], [-4.995, -4.833, 13.782], [-7.173, -6.189, 13.781], [-3.693, -1.151, 13.809], [-8.524, -10.115, 13.813], [-1.099, -0.56, 13.963], [-5.805, -2.511, 13.998], [-6.609, -10.567, 14.042], [-2.53, -4.493, 14.033], [-8.617, -4.887, 14.118], [-5.317, -6.864, 14.126], [-3.911, -3.099, 14.184], [-7.251, -1.183, 14.228], [-9.972, -8.782, 14.305], [-4.984, -9.859, 15.226], [-7.006, -4.27, 15.248], [-8.352, -8.09, 15.286], [-2.296, -2.412, 15.299], [-3.694, -6.286, 15.315], [-5.668, -0.496, 15.34], [-6.971, -9.464, 15.524], [-5.678, -5.71, 15.572], [-8.986, -3.817, 15.576], [-7.698, -0.023, 15.591], [-4.299, -1.931, 15.644], [-10.31, -7.611, 15.647], [-9.162, -5.821, 15.912], [-3.086, -0.116, 15.923], [-7.83, -2.056, 15.942], [-5.827, -7.695, 15.951], [-4.45, -3.953, 15.973], [-10.513, -9.627, 16.006], [-7.436, -8.368, 17.047], [-4.12, -10.255, 17.042], [-4.729, -0.792, 17.068], [-1.409, -2.707, 17.062], [-6.101, -4.589, 17.041], [-2.742, -6.475, 17.062], [-9.378, -7.874, 17.569], [-6.045, -9.763, 17.523], [-6.723, -0.317, 17.577], [-3.358, -2.208, 17.564], [-8.046, -4.1, 17.54], [-4.714, -5.986, 17.573], [-7.202, -6.353, 17.499], [-3.85, -8.239, 17.514], [-8.53, -10.131, 17.521], [-1.173, -0.691, 17.507], [-5.85, -2.573, 17.495], [-2.503, -4.467, 17.518], [-9.128, -5.864, 17.996], [-5.788, -7.758, 18.005], [-10.468, -9.639, 18.038], [-3.102, -0.192, 17.999], [-7.787, -2.092, 18.002], [-4.446, -3.978, 18.016], [-7.385, -8.392, 19.122], [-4.065, -10.263, 19.123], [-4.708, -0.826, 19.128], [-1.36, -2.721, 19.125], [-6.064, -4.597, 19.119], [-2.704, -6.495, 19.127], [-6.204, -6.606, 19.398], [-10.893, -8.499, 19.421], [-7.544, -10.391, 19.418], [-8.208, -0.937, 19.4], [-4.864, -2.831, 19.411], [-9.549, -4.725, 19.412], [-8.168, -6.112, 19.796], [-4.824, -7.99, 19.806], [-9.504, -9.886, 19.815], [-2.145, -0.441, 19.799], [-6.825, -2.321, 19.796], [-3.484, -4.222, 19.804], [-7.845, -9.277, 20.901], [-0.488, 0.164, 20.894], [-5.173, -1.722, 20.895], [-1.826, -3.614, 20.892], [-6.508, -5.504, 20.886], [-3.164, -7.391, 20.899], [-6.725, -7.515, 21.366], [-11.411, -9.406, 21.372], [-4.047, 0.042, 21.376], [-8.731, -1.849, 21.365], [-5.389, -3.738, 21.368], [-10.069, -5.628, 21.372], [-9.271, -7.922, 21.392], [-5.926, -9.811, 21.393], [-6.597, -0.367, 21.389], [-3.254, -2.258, 21.376], [-7.932, -4.145, 21.376], [-4.588, -6.036, 21.391], [-8.15, -6.159, 21.86], [-4.805, -8.051, 21.871], [-9.486, -9.932, 21.871], [-2.126, -0.491, 21.857], [-6.812, -2.378, 21.859], [-3.466, -4.269, 21.861], [-7.823, -9.33, 22.964], [-0.472, 0.102, 22.957], [-5.156, -1.778, 22.954], [-1.805, -3.666, 22.949], [-6.492, -5.558, 22.947], [-3.142, -7.452, 22.961], [-9.78, -8.824, 23.361], [-6.447, -10.724, 23.358], [-7.12, -1.279, 23.362], [-3.777, -3.172, 23.347], [-8.451, -5.05, 23.345], [-5.112, -6.955, 23.354], [-8.606, -7.05, 23.635], [-5.232, -8.963, 23.646], [-9.953, -10.826, 23.63], [-2.583, -1.397, 23.613], [-7.259, -3.285, 23.623], [-3.898, -5.178, 23.627], [-6.845, -9.568, 24.757], [-7.535, -0.115, 24.751], [-4.185, -2.015, 24.74], [-8.868, -3.907, 24.744], [-5.518, -5.792, 24.719], [-10.204, -7.68, 24.762], [-8.782, -9.078, 25.26], [-1.441, 0.36, 25.269], [-6.115, -1.522, 25.255], [-2.772, -3.411, 25.244], [-7.456, -5.301, 25.253], [-4.105, -7.193, 25.26], [-6.594, -7.563, 25.156], [-11.28, -9.441, 25.24], [-3.919, 0.005, 25.149], [-8.6, -1.89, 25.162], [-5.258, -3.781, 25.17], [-9.942, -5.664, 25.222], [-8.555, -7.064, 25.701], [-5.179, -8.965, 25.738], [-5.887, 0.484, 25.684], [-2.552, -1.4, 25.667], [-7.227, -3.291, 25.688], [-3.85, -5.181, 25.693]]}, "structure_relaxed_in_r2scan": {"lattice_angstrom": [[-8.029, 0.0, 0.0], [-4.015, -11.333, 0.0], [-1.828, 5.697, 42.768]], "species": ["Ni", "Ni", "Ni", "Ni", "Ni", "Ni", "B", "B", "B", "B", "B", "B", "Ni", "Ni", "Ni", "Ni", "Ni", "Ni", "Ni", "B", "Ni", "B", "B", "B", "B", "B", "Ni", "Ni", "Ni", "Ni", "Ni", "Ni", "Ni", "Ni", "Ni", "Ni", "Al", "Al", "Al", "As", "Ni", "Al", "As", "As", "As", "As", "As", "As", "As", "Ga", "Ga", "Ga", "Ga", "Al", "Al", "Al", "Al", "As", "As", "As", "As", "Ga", "As", "Ga", "As", "Ga", "As", "Ga", "As", "Al", "Al", "Al", "Al", "As", "As", "As", "As", "Ga", "As", "Ga", "As", "Ga", "As", "Ga", "As", "Al", "Al", "Al", "Al", "As", "As", "As", "As", "Ga", "As", "Ga", "As", "Ga", "As", "Ga", "As", "Al", "Al", "Al", "Al", "As", "As", "As", "As", "Ga", "As", "Ga", "As", "Ga", "As", "Ga", "As", "As", "As", "As", "As", "Al", "Al", "Al", "Al", "Ga", "As", "Ga", "Ga", "Ga", "As", "As", "As", "As", "Ni", "As", "Al", "Ni", "Al", "Al", "As", "As", "Al", "Ni", "Ni", "Ni", "Ni", "Ni", "Ni", "Ni", "Ni", "Ni", "Ni", "Ni", "B", "Ni", "B", "B", "B", "B", "B", "Ni", "Ni", "Ni", "Ni", "Ni", "Ni", "B", "B", "B", "B", "B", "B", "Ni", "Ni", "Ni", "Ni", "Ni", "Ni", "B", "B", "B", "B", "B", "B", "Ni", "Ni", "Ni", "Ni", "Ni", "Ni", "Ni", "Ni", "Ni", "Ni", "Ni", "Ni", "B", "B", "B", "B", "B", "B", "Ni", "Ni", "Ni", "Ni", "Ni", "Ni", "B", "B", "B", "B", "B", "B", "Ni", "Ni", "Ni", "Ni", "Ni", "Ni", "B", "B", "B", "B", "B", "B", "Ni", "Ni", "Ni", "Ni", "Ni", "Ni", "Ni", "Ni", "Ni", "Ni", "Ni", "Ni", "B", "B", "B", "B", "B", "B", "Ni", "Ni", "Ni", "Ni", "Ni", "Ni", "B", "B", "B", "B", "B", "B", "Ni", "Ni", "Ni", "Ni", "Ni", "Ni", "B", "B", "B", "B", "B", "B", "Ni", "Ni", "Ni", "Ni", "Ni", "Ni", "Ni", "Ni", "Ni", "Ni", "Ni", "Ni", "B", "B", "B", "B", "B", "B"], "cartesian_positions_angstrom": [[-7.707, -0.213, -15.997], [-5.736, -5.893, -15.946], [-4.384, -2.147, -15.926], [-10.403, -7.818, -15.938], [-7.069, -9.681, -15.942], [-9.031, -4.013, -15.918], [-7.877, -2.248, -15.642], [-10.571, -9.829, -15.565], [-9.254, -6.01, -15.587], [-3.239, -0.375, -15.566], [-4.551, -4.161, -15.552], [-5.898, -7.916, -15.567], [-3.172, -5.596, -15.335], [-7.852, -7.337, -15.332], [-1.775, -1.68, -15.32], [-4.566, -9.402, -15.279], [-5.243, 0.014, -15.243], [-6.494, -3.598, -15.123], [-2.971, -3.488, -14.322], [-8.112, -1.09, -14.289], [-9.02, -9.161, -14.222], [-10.966, -8.709, -14.133], [-7.551, -10.56, -14.158], [-6.292, -6.715, -14.097], [-9.61, -4.828, -14.086], [-4.874, -3.012, -14.043], [-4.449, -7.364, -14.133], [-7.727, -5.398, -13.83], [-1.655, 0.227, -13.789], [-5.002, -5.078, -13.711], [-3.718, -1.25, -13.698], [-6.627, -8.732, -13.718], [-8.505, -3.042, -13.655], [-11.233, -10.7, -13.69], [-9.874, -6.812, -13.672], [-6.246, -1.663, -13.36], [-9.145, -10.869, -12.592], [-6.53, -3.82, -12.431], [-4.739, -9.205, -12.423], [-8.041, -7.327, -12.349], [-10.382, -8.742, -12.177], [-2.359, -2.873, -12.157], [-8.294, -1.092, -12.152], [-3.606, -6.581, -12.157], [-4.544, -1.719, -11.494], [-5.915, -9.819, -10.151], [-10.055, -9.756, -10.079], [-1.983, -4.232, -10.093], [-6.163, -4.368, -10.053], [-8.095, -5.882, -10.131], [-4.034, -5.564, -9.953], [-3.994, 0.172, -9.919], [-7.974, 0.082, -9.828], [-6.023, -2.87, -8.077], [-2.006, -2.853, -8.056], [-6.002, -8.512, -8.065], [-10.055, -8.473, -8.003], [-4.023, -7.07, -8.018], [-8.038, -7.13, -8.011], [-4.01, -1.413, -8.022], [-8.018, -1.471, -7.983], [-8.029, -5.667, -6.022], [-10.037, -9.911, -6.022], [-4.015, -5.667, -6.022], [-6.022, -9.911, -6.022], [-4.015, 0.0, -6.022], [-6.022, -4.245, -6.022], [0.0, 0.0, -6.022], [-2.007, -4.245, -6.022], [-10.037, -8.5, -4.015], [-6.022, -8.5, -4.015], [-6.022, -2.833, -4.015], [-2.007, -2.833, -4.015], [-8.029, -7.089, -4.015], [-4.015, -7.089, -4.015], [-4.015, -1.422, -4.015], [-8.029, -1.422, -4.015], [-8.029, -5.667, -2.007], [-10.037, -9.911, -2.007], [-4.015, -5.667, -2.007], [-6.022, -9.911, -2.007], [-4.015, 0.0, -2.007], [-6.022, -4.245, -2.007], [0.0, 0.0, -2.007], [-2.007, -4.245, -2.007], [-10.037, -8.5, 0.0], [-6.022, -8.5, 0.0], [-6.022, -2.833, 0.0], [-2.007, -2.833, 0.0], [-8.029, -7.089, 0.0], [-4.015, -7.089, 0.0], [-4.015, -1.422, 0.0], [-8.029, -1.422, 0.0], [-8.029, -5.667, 2.007], [-10.037, -9.911, 2.007], [-4.015, -5.667, 2.007], [-6.022, -9.911, 2.007], [-4.015, 0.0, 2.007], [-6.022, -4.245, 2.007], [0.0, 0.0, 2.007], [-2.007, -4.245, 2.007], [-10.037, -8.5, 4.015], [-6.022, -8.5, 4.015], [-6.022, -2.833, 4.015], [-2.007, -2.833, 4.015], [-8.029, -7.089, 4.015], [-4.015, -7.089, 4.015], [-4.015, -1.422, 4.015], [-8.029, -1.422, 4.015], [-8.029, -5.667, 6.022], [-10.037, -9.911, 6.022], [-4.015, -5.667, 6.022], [-6.022, -9.911, 6.022], [-4.015, 0.0, 6.022], [-6.022, -4.245, 6.022], [0.0, 0.0, 6.022], [-2.007, -4.245, 6.022], [-7.997, -1.507, 7.933], [-3.983, -1.427, 8.042], [-8.065, -7.064, 8.028], [-4.066, -7.086, 8.059], [-10.072, -8.432, 7.957], [-5.972, -2.849, 8.027], [-1.99, -2.867, 8.072], [-6.074, -8.509, 8.08], [-7.963, 0.038, 9.762], [-10.016, -9.87, 9.879], [-4.009, -5.607, 10.027], [-4.064, -0.03, 10.058], [-7.959, -5.684, 10.039], [-6.01, -4.214, 10.042], [-5.883, -9.879, 10.163], [-2.103, -4.114, 10.198], [-0.619, -1.272, 11.811], [-2.742, 0.015, 11.979], [-7.947, -7.4, 11.978], [-9.997, -8.877, 12.113], [-8.898, -4.981, 12.126], [-2.521, -2.703, 12.318], [-6.7, -4.035, 12.424], [-5.42, -0.613, 12.475], [-3.625, -6.163, 12.508], [-4.936, -9.821, 12.506], [-8.363, -2.861, 13.63], [-9.696, -6.808, 13.641], [-3.791, -8.161, 13.69], [-6.459, -8.479, 13.688], [-10.969, -10.476, 13.711], [-4.971, -4.81, 13.778], [-7.135, -6.174, 13.744], [-3.669, -1.118, 13.8], [-8.504, -10.105, 13.811], [-1.075, -0.536, 13.961], [-5.796, -2.507, 14.074], [-6.6, -10.559, 14.026], [-2.508, -4.462, 13.962], [-8.605, -4.903, 14.102], [-5.285, -6.846, 14.094], [-3.895, -3.079, 14.154], [-7.235, -1.161, 14.204], [-9.934, -8.766, 14.288], [-4.96, -9.826, 15.209], [-6.995, -4.267, 15.227], [-8.32, -8.046, 15.255], [-2.285, -2.41, 15.272], [-3.665, -6.255, 15.303], [-5.642, -0.46, 15.327], [-6.949, -9.443, 15.502], [-5.642, -5.693, 15.549], [-8.96, -3.796, 15.546], [-7.668, 0.003, 15.578], [-4.265, -1.898, 15.617], [-10.277, -7.577, 15.626], [-9.144, -5.79, 15.917], [-3.072, -0.089, 15.924], [-7.8, -2.026, 15.943], [-5.811, -7.662, 15.949], [-4.46, -3.912, 15.967], [-10.509, -9.579, 15.999], [-7.435, -8.376, 17.029], [-4.126, -10.257, 17.029], [-4.733, -0.794, 17.056], [-1.403, -2.713, 17.038], [-6.109, -4.596, 17.028], [-2.741, -6.476, 17.05], [-9.373, -7.868, 17.53], [-6.038, -9.752, 17.498], [-6.72, -0.301, 17.541], [-3.354, -2.194, 17.524], [-8.042, -4.093, 17.512], [-4.711, -5.971, 17.543], [-7.214, -6.366, 17.53], [-3.864, -8.248, 17.539], [-8.544, -10.146, 17.543], [-1.182, -0.703, 17.53], [-5.864, -2.582, 17.529], [-2.521, -4.474, 17.538], [-9.144, -5.864, 17.992], [-5.798, -7.754, 18.001], [-10.479, -9.638, 18.034], [-3.109, -0.188, 17.994], [-7.801, -2.092, 18.002], [-4.456, -3.974, 18.013], [-7.412, -8.415, 19.117], [-4.1, -10.28, 19.121], [-4.738, -0.849, 19.124], [-1.389, -2.746, 19.115], [-6.1, -4.613, 19.116], [-2.737, -6.515, 19.119], [-6.25, -6.63, 19.4], [-10.935, -8.523, 19.423], [-7.587, -10.416, 19.42], [-8.255, -0.964, 19.404], [-4.91, -2.858, 19.419], [-9.593, -4.749, 19.416], [-8.196, -6.115, 19.8], [-4.845, -7.983, 19.811], [-9.527, -9.882, 19.818], [-2.17, -0.445, 19.802], [-6.848, -2.315, 19.805], [-3.512, -4.225, 19.808], [-7.848, -9.282, 20.904], [-0.487, 0.161, 20.896], [-5.176, -1.726, 20.902], [-1.832, -3.617, 20.892], [-6.508, -5.508, 20.888], [-3.165, -7.396, 20.904], [-6.737, -7.518, 21.343], [-11.421, -9.412, 21.354], [-4.056, 0.04, 21.352], [-8.745, -1.85, 21.338], [-5.399, -3.742, 21.35], [-10.081, -5.63, 21.352], [-9.27, -7.932, 21.425], [-5.925, -9.82, 21.42], [-6.593, -0.376, 21.43], [-3.254, -2.267, 21.414], [-7.932, -4.153, 21.401], [-4.586, -6.046, 21.428], [-8.158, -6.166, 21.862], [-4.814, -8.062, 21.876], [-9.49, -9.94, 21.878], [-2.135, -0.5, 21.864], [-6.82, -2.388, 21.868], [-3.472, -4.277, 21.871], [-7.806, -9.343, 22.969], [-0.462, 0.092, 22.961], [-5.141, -1.792, 22.963], [-1.788, -3.672, 22.952], [-6.484, -5.57, 22.949], [-3.134, -7.469, 22.967], [-9.745, -8.807, 23.36], [-6.418, -10.71, 23.363], [-7.084, -1.262, 23.361], [-3.737, -3.152, 23.353], [-8.422, -5.034, 23.339], [-5.08, -6.936, 23.358], [-8.592, -7.037, 23.65], [-5.217, -8.952, 23.662], [-9.936, -10.812, 23.652], [-2.554, -1.386, 23.635], [-7.243, -3.276, 23.641], [-3.886, -5.166, 23.644], [-6.85, -9.587, 24.778], [-7.542, -0.137, 24.765], [-4.184, -2.029, 24.762], [-8.877, -3.931, 24.76], [-5.529, -5.807, 24.732], [-10.212, -7.704, 24.779], [-8.79, -9.086, 25.245], [-1.446, 0.349, 25.25], [-6.122, -1.522, 25.237], [-2.778, -3.421, 25.227], [-7.472, -5.312, 25.234], [-4.113, -7.194, 25.247], [-6.615, -7.596, 25.211], [-11.312, -9.469, 25.281], [-3.943, -0.02, 25.2], [-8.624, -1.925, 25.209], [-5.282, -3.807, 25.231], [-9.977, -5.699, 25.262], [-8.583, -7.084, 25.722], [-5.196, -8.979, 25.771], [-5.909, 0.47, 25.713], [-2.577, -1.418, 25.7], [-7.239, -3.309, 25.716], [-3.873, -5.188, 25.724]]}}], "notes_on_the_results": {"notes": ["the search could add or remove atoms at the chemical potentials given, as if from a reservoir, and the interface energy includes what that gained; had the two crystals been their only source, with pure elements left over or the alloy's proportions shifted, the same cells would give 1.47 J/m², or less if those elements reacted in turn"]}, "run_times": ["structure search with the learned potential PET-MAD, 6 runs (265 to 287 atoms): 1,007 to 2,115 s each on 16 vCPUs (AMD EPYC, Intel Xeon).", "r²SCAN relaxation in our DFT code, 4 runs (269 to 287 atoms): 258 to 579 s each on 60 vCPUs (AMD EPYC, Intel Xeon).", "r²SCAN single point in our DFT code (286 atoms): 838 s on 60 vCPUs (AMD EPYC).", "r²SCAN single point in our DFT code, 3 runs (269 to 287 atoms): 229 to 479 s each on 60 vCPUs (AMD EPYC, Intel Xeon)."]}